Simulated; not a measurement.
{"series": "N atoms in place of O in amorphous In–Ga–Zn oxide (In:Ga:Zn = 2:1:3)", "what_changes": "the site, named by the metals about the O that was taken out", "about": "These values are gathered from the members' own records, and the series may have further members that aren't given here. A pair of members is compared in the methods that have both. The methods disagree on it if two put it in opposite orders, each by more than any stated margin, and it's otherwise too close to tell if one is within that margin. Signs are counted likewise. A percentage is null where the mean size is within the margin. Agreement between methods doesn't show that they're right.", "quantities": [{"quantity": "the level (+1/−1) from the conduction edge, in eV", "methods_and_checks": ["Plane-wave PAW DFT in our DFT code, in periodic amorphous cells of about 72 metal atoms that a learned potential quenched and r²SCAN relaxed. r²SCAN found the structures, and the hybrids are single points there. DD-PBE0 has 1/ε∞ of exact exchange, and HISS is a double range-separated hybrid. Each site is an O that was chosen at random, apart from its cell's others. \"HSE06, relaxed\" is no single point, but has each structure converged again in HSE06. At each charge DFT relaxed starting structures about the site. Where a first round of those gave a form of the wanted sort, with an even number of electrons, a learned potential proposed more. The lowest form of that sort was taken, which needn't be the lowest in the cell. Where hops were searched, it then settled, step by step, into any lower minimum that it reaches with its charge kept, either over less than 0.2 eV or, if that minimum is no hop away, by a way no higher than its lowest hop. The film wasn't annealed about it. At −1 it's the ion N³⁻ at the chosen O's site, or within 2.5 Å of it. At 0 that N has one hole, and at +1 it's bonded to a neighbouring O, wherever the two then lie. A lone N with two holes, or one that is bonded to several O, wasn't searched. A single hole counts as trapped if two atoms have at least 0.45 of its spin in r²SCAN, by Hirshfeld's moments. r²SCAN tends to spread a hole, and to distort the film too little about it. It may find none where a hybrid would, and the hybrids' single points may bind one too weakly. That, or a missed form, would make the correlation energy U too low. A formation energy has the Fermi level at the same method's conduction edge, counts N from ½N₂ and O from ½O₂ at rest, and has Kumagai and Oba's correction for a charge's images. A level (q/q′) is the Fermi level at which those charges' lowest forms tie. Unless they say otherwise, levels are counted from the same method's conduction edge in the perfect cell, with its atoms at rest, so a positive one is in the band. The valence edge is that cell's highest filled level, and a level under it means that the holes would rather be in the band. Two charges' forms may lie at different places, and what is calculated from both then includes the energy of that move. A site that has no such form, as one that traps nothing, has no value. At 30 sites of ten such defects in three compositions, r²SCAN's search was repeated with up to twice the starts and other random shakes. Of their 55 forms, 51 kept their energy within 0.05 eV. The other four differed by 0.3 to 0.5 eV (20 to 35% of r²SCAN's mean gap), two each way, so a search can miss a lower form. In cells four times as large, relaxed again in r²SCAN at the lower cutoff and with no new search, 55 formation energies moved by 0.13 eV, and 39 levels by 0.12 (root mean squares; both about 9% of that gap). Those of charged added O, of two holes and of two trapped electrons moved by up to 0.5. At the same structures, 16 r²SCAN levels differed in VASP by 0.04 eV, and 47 formation energies by 0.08 (root mean squares; 3 and 6% of that gap). From each method's conduction edge, 27 two-electron levels of added O, and of N, F or Cl in an O's place, lay on average 0.60 eV higher in r²SCAN than in the RPA with G₀W₀'s edge, and 0.42 higher in HSE06 (20 and 14% of G₀W₀'s gap). DD-PBE0's and HISS's differed from the RPA's by 2 and 4% of it (root mean squares). No energy or level of this defect in an amorphous film was compared with a measurement, so those and their trends with composition are unchecked. In crystals, the enthalpies of making Zn₃N₂, GaN and InN from their metals' oxides and N₂, with O₂ given off, were compared with measured ones, at 298 K and with r²SCAN's harmonic modes. HSE06's were 8% too low (0.39 eV for each N; a root mean square), which misses our bar of 0.2 eV, DD-PBE0's 8%, r²SCAN's 6% and HISS's 3%. HSE06's changes between metals were off by 22% of the measured changes, within our bar of 50%. In crystalline ZnO, the (0/−1) level's depth under the conduction edge was compared with a measured optical threshold. HSE06's was 45% too shallow (0.95 eV), which misses our bar of 0.3 eV, r²SCAN's 72%, DD-PBE0's 30% and HISS's 27%, though a threshold can overstate a level's depth. There HSE06 puts most of the neutral form's hole on N, as is observed. The level's change between oxides is unchecked. HSE06's gap of amorphous InGaZnO₄ is 21% under measured ones, and DD-PBE0's and HISS's are 8 to 9% over."], "members": [{"member": "cell 1, site 117 (In2Zn)", "note": "Its charges' forms lie 2.2 Å apart.", "r²SCAN": -0.06, "HSE06": -0.19, "DD-PBE0": -0.53, "HISS": -0.54, "HSE06, relaxed": -0.21}, {"member": "cell 1, site 143 (InZn2)", "r²SCAN": -0.37, "HSE06": -0.5, "DD-PBE0": -0.84, "HISS": -0.91, "HSE06, relaxed": -0.52}, {"member": "cell 2, site 155 (InGaZn2)", "note": "Its charges' forms lie 2.3 Å apart.", "r²SCAN": -1.04, "HSE06": -1.22, "DD-PBE0": -1.56, "HISS": -1.67, "HSE06, relaxed": -1.24}, {"member": "cell 2, site 161 (Ga2Zn)", "note": "Its defect led to a lower form of the cell.", "r²SCAN": -0.39, "HSE06": -0.49, "DD-PBE0": -0.83, "HISS": -0.81, "HSE06, relaxed": -0.53}, {"member": "cell 3, site 121 (In2Zn2)", "r²SCAN": -0.75, "HSE06": -0.95, "DD-PBE0": -1.3, "HISS": -1.42, "HSE06, relaxed": -0.99}, {"member": "cell 3, site 135 (In4)", "note": "Its defect led to a lower form of the cell.", "r²SCAN": -0.56, "HSE06": -0.75, "DD-PBE0": -1.1, "HISS": -1.16, "HSE06, relaxed": -0.79}, {"member": "cell 4, site 109 (GaZn3)", "r²SCAN": -0.57, "HSE06": -0.76, "DD-PBE0": -1.11, "HISS": -1.19, "HSE06, relaxed": -0.79}, {"member": "cell 4, site 117 (In2Zn2)", "r²SCAN": -0.66, "HSE06": -0.79, "DD-PBE0": -1.13, "HISS": -1.18, "HSE06, relaxed": -0.82}, {"member": "cell 5, site 154 (In3Zn)", "r²SCAN": -0.34, "HSE06": -0.49, "DD-PBE0": -0.84, "HISS": -0.85, "HSE06, relaxed": -0.53}, {"member": "cell 5, site 88 (InZn2)", "r²SCAN": 0.2, "HSE06": 0.02, "DD-PBE0": -0.33, "HISS": -0.37, "HSE06, relaxed": -0.02}, {"member": "cell 6, site 119 (In3Zn)", "r²SCAN": -0.31, "HSE06": -0.49, "DD-PBE0": -0.84, "HISS": -0.9, "HSE06, relaxed": -0.52}, {"member": "cell 6, site 121 (In2Ga)", "r²SCAN": -0.17, "HSE06": -0.3, "DD-PBE0": -0.64, "HISS": -0.63, "HSE06, relaxed": -0.34}, {"member": "cell 7, site 161 (In2Zn2)", "note": "Its charges' forms lie 2.7 Å apart.", "r²SCAN": -0.6, "HSE06": -0.82, "DD-PBE0": -1.16, "HISS": -1.27, "HSE06, relaxed": -0.84}, {"member": "cell 7, site 80 (GaZn2)", "r²SCAN": -0.14, "HSE06": -0.34, "DD-PBE0": -0.68, "HISS": -0.73, "HSE06, relaxed": -0.37}], "agreement": {"margin": 0.05, "all methods": {"on_each_member's_sign": {"agree": 13, "disagree": 1}, "on_each_pair's_order": {"agree": 78, "disagree": 2, "too_close_to_tell": 11}}, "HSE06 against r²SCAN": {"on_each_member's_sign": {"agree": 13, "disagree": 0, "too_close_to_tell": 1}, "on_each_pair's_order": {"agree": 78, "disagree": 0, "too_close_to_tell": 13}, "mean_difference": -0.165, "mean_absolute_difference_as_percent_of_the_mean_size": 37.5, "mean_absolute_difference_in_changes_between_members_as_percent_of_their_mean_size": 11.3}, "DD-PBE0 against r²SCAN": {"on_each_member's_sign": {"agree": 13, "disagree": 1}, "on_each_pair's_order": {"agree": 78, "disagree": 0, "too_close_to_tell": 13}, "mean_difference": -0.509, "mean_absolute_difference_as_percent_of_the_mean_size": 115.7, "mean_absolute_difference_in_changes_between_members_as_percent_of_their_mean_size": 12.0}, "HISS against r²SCAN": {"on_each_member's_sign": {"agree": 13, "disagree": 1}, "on_each_pair's_order": {"agree": 78, "disagree": 2, "too_close_to_tell": 11}, "mean_difference": -0.562, "mean_absolute_difference_as_percent_of_the_mean_size": 127.8, "mean_absolute_difference_in_changes_between_members_as_percent_of_their_mean_size": 24.7}, "HSE06, relaxed against r²SCAN": {"on_each_member's_sign": {"agree": 13, "disagree": 0, "too_close_to_tell": 1}, "on_each_pair's_order": {"agree": 78, "disagree": 0, "too_close_to_tell": 13}, "mean_difference": -0.196, "mean_absolute_difference_as_percent_of_the_mean_size": 44.6, "mean_absolute_difference_in_changes_between_members_as_percent_of_their_mean_size": 11.5}}}, {"quantity": "the level (+1/0) from the conduction edge, in eV", "methods_and_checks": ["Plane-wave PAW DFT in our DFT code, in periodic amorphous cells of about 72 metal atoms that a learned potential quenched and r²SCAN relaxed. r²SCAN found the structures, and the hybrids are single points there. DD-PBE0 has 1/ε∞ of exact exchange, and HISS is a double range-separated hybrid. Each site is an O that was chosen at random, apart from its cell's others. \"HSE06, relaxed\" is no single point, but has each structure converged again in HSE06. At each charge DFT relaxed starting structures about the site. Where a first round of those gave a form of the wanted sort, with an even number of electrons, a learned potential proposed more. The lowest form of that sort was taken, which needn't be the lowest in the cell. Where hops were searched, it then settled, step by step, into any lower minimum that it reaches with its charge kept, either over less than 0.2 eV or, if that minimum is no hop away, by a way no higher than its lowest hop. The film wasn't annealed about it. At −1 it's the ion N³⁻ at the chosen O's site, or within 2.5 Å of it. At 0 that N has one hole, and at +1 it's bonded to a neighbouring O, wherever the two then lie. A lone N with two holes, or one that is bonded to several O, wasn't searched. A single hole counts as trapped if two atoms have at least 0.45 of its spin in r²SCAN, by Hirshfeld's moments. r²SCAN tends to spread a hole, and to distort the film too little about it. It may find none where a hybrid would, and the hybrids' single points may bind one too weakly. That, or a missed form, would make the correlation energy U too low. A formation energy has the Fermi level at the same method's conduction edge, counts N from ½N₂ and O from ½O₂ at rest, and has Kumagai and Oba's correction for a charge's images. A level (q/q′) is the Fermi level at which those charges' lowest forms tie. Unless they say otherwise, levels are counted from the same method's conduction edge in the perfect cell, with its atoms at rest, so a positive one is in the band. The valence edge is that cell's highest filled level, and a level under it means that the holes would rather be in the band. Two charges' forms may lie at different places, and what is calculated from both then includes the energy of that move. A site that has no such form, as one that traps nothing, has no value. At 30 sites of ten such defects in three compositions, r²SCAN's search was repeated with up to twice the starts and other random shakes. Of their 55 forms, 51 kept their energy within 0.05 eV. The other four differed by 0.3 to 0.5 eV (20 to 35% of r²SCAN's mean gap), two each way, so a search can miss a lower form. In cells four times as large, relaxed again in r²SCAN at the lower cutoff and with no new search, 55 formation energies moved by 0.13 eV, and 39 levels by 0.12 (root mean squares; both about 9% of that gap). Those of charged added O, of two holes and of two trapped electrons moved by up to 0.5. At the same structures, 16 r²SCAN levels differed in VASP by 0.04 eV, and 47 formation energies by 0.08 (root mean squares; 3 and 6% of that gap). From each method's conduction edge, 27 two-electron levels of added O, and of N, F or Cl in an O's place, lay on average 0.60 eV higher in r²SCAN than in the RPA with G₀W₀'s edge, and 0.42 higher in HSE06 (20 and 14% of G₀W₀'s gap). DD-PBE0's and HISS's differed from the RPA's by 2 and 4% of it (root mean squares). No energy or level of this defect in an amorphous film was compared with a measurement, so those and their trends with composition are unchecked. In crystals, the enthalpies of making Zn₃N₂, GaN and InN from their metals' oxides and N₂, with O₂ given off, were compared with measured ones, at 298 K and with r²SCAN's harmonic modes. HSE06's were 8% too low (0.39 eV for each N; a root mean square), which misses our bar of 0.2 eV, DD-PBE0's 8%, r²SCAN's 6% and HISS's 3%. HSE06's changes between metals were off by 22% of the measured changes, within our bar of 50%. In crystalline ZnO, the (0/−1) level's depth under the conduction edge was compared with a measured optical threshold. HSE06's was 45% too shallow (0.95 eV), which misses our bar of 0.3 eV, r²SCAN's 72%, DD-PBE0's 30% and HISS's 27%, though a threshold can overstate a level's depth. There HSE06 puts most of the neutral form's hole on N, as is observed. The level's change between oxides is unchecked. HSE06's gap of amorphous InGaZnO₄ is 21% under measured ones, and DD-PBE0's and HISS's are 8 to 9% over."], "members": [{"member": "cell 1, site 117 (In2Zn)", "r²SCAN": -0.4, "HSE06": -0.42, "DD-PBE0": -0.78, "HISS": -0.98, "HSE06, relaxed": -0.43}, {"member": "cell 1, site 143 (InZn2)", "r²SCAN": -0.27, "HSE06": -0.26, "DD-PBE0": -0.62, "HISS": -0.83, "HSE06, relaxed": -0.28}, {"member": "cell 2, site 155 (InGaZn2)", "note": "Its charges' forms lie 2.1 Å apart.", "r²SCAN": -0.97, "HSE06": -0.92, "DD-PBE0": -1.27, "HISS": -1.48, "HSE06, relaxed": -0.95}, {"member": "cell 2, site 161 (Ga2Zn)", "note": "Its defect led to a lower form of the cell.", "r²SCAN": -0.11, "HSE06": 0.03, "DD-PBE0": -0.31, "HISS": -0.33}, {"member": "cell 3, site 121 (In2Zn2)", "r²SCAN": -0.97, "HSE06": -0.93, "DD-PBE0": -1.28, "HISS": -1.48, "HSE06, relaxed": -1.01}, {"member": "cell 3, site 135 (In4)", "note": "Its defect led to a lower form of the cell.", "r²SCAN": -0.72, "HSE06": -0.75, "DD-PBE0": -1.11, "HISS": -1.26}, {"member": "cell 4, site 109 (GaZn3)", "r²SCAN": -0.78, "HSE06": -0.74, "DD-PBE0": -1.09, "HISS": -1.22, "HSE06, relaxed": -0.77}, {"member": "cell 4, site 117 (In2Zn2)", "r²SCAN": -0.85, "HSE06": -0.76, "DD-PBE0": -1.12, "HISS": -1.25, "HSE06, relaxed": -0.81}, {"member": "cell 5, site 154 (In3Zn)", "r²SCAN": -0.47, "HSE06": -0.5, "DD-PBE0": -0.86, "HISS": -0.98, "HSE06, relaxed": -0.54}, {"member": "cell 5, site 88 (InZn2)", "r²SCAN": 0.22, "HSE06": 0.18, "DD-PBE0": -0.18, "HISS": -0.36, "HSE06, relaxed": 0.13}, {"member": "cell 6, site 119 (In3Zn)", "r²SCAN": -0.32, "HSE06": -0.34, "DD-PBE0": -0.69, "HISS": -0.86, "HSE06, relaxed": -0.36}, {"member": "cell 6, site 121 (In2Ga)", "r²SCAN": -0.26, "HSE06": -0.32, "DD-PBE0": -0.67, "HISS": -0.86, "HSE06, relaxed": -0.33}, {"member": "cell 7, site 161 (In2Zn2)", "note": "Its charges' forms lie 2.8 Å apart.", "r²SCAN": -0.85, "HSE06": -0.92, "DD-PBE0": -1.28, "HISS": -1.53, "HSE06, relaxed": -0.94}, {"member": "cell 7, site 80 (GaZn2)", "note": "Its charges' forms lie 2.2 Å apart.", "r²SCAN": -0.39, "HSE06": -0.49, "DD-PBE0": -0.86, "HISS": -1.15, "HSE06, relaxed": -0.53}], "agreement": {"margin": 0.05, "all methods": {"on_each_member's_sign": {"agree": 12, "disagree": 1, "too_close_to_tell": 1}, "on_each_pair's_order": {"agree": 77, "disagree": 1, "too_close_to_tell": 13}}, "HSE06 against r²SCAN": {"on_each_member's_sign": {"agree": 13, "disagree": 0, "too_close_to_tell": 1}, "on_each_pair's_order": {"agree": 79, "disagree": 0, "too_close_to_tell": 12}, "mean_difference": 0.0, "mean_absolute_difference_as_percent_of_the_mean_size": 9.8, "mean_absolute_difference_in_changes_between_members_as_percent_of_their_mean_size": 18.3}, "DD-PBE0 against r²SCAN": {"on_each_member's_sign": {"agree": 13, "disagree": 1}, "on_each_pair's_order": {"agree": 79, "disagree": 0, "too_close_to_tell": 12}, "mean_difference": -0.356, "mean_absolute_difference_as_percent_of_the_mean_size": 65.7, "mean_absolute_difference_in_changes_between_members_as_percent_of_their_mean_size": 19.7}, "HISS against r²SCAN": {"on_each_member's_sign": {"agree": 13, "disagree": 1}, "on_each_pair's_order": {"agree": 77, "disagree": 1, "too_close_to_tell": 13}, "mean_difference": -0.531, "mean_absolute_difference_as_percent_of_the_mean_size": 98.0, "mean_absolute_difference_in_changes_between_members_as_percent_of_their_mean_size": 33.3}, "HSE06, relaxed against r²SCAN": {"on_each_member's_sign": {"agree": 12, "disagree": 0}, "on_each_pair's_order": {"agree": 57, "disagree": 0, "too_close_to_tell": 9}, "mean_difference": -0.0425, "mean_absolute_difference_as_percent_of_the_mean_size": 9.6, "mean_absolute_difference_in_changes_between_members_as_percent_of_their_mean_size": 14.9}}}, {"quantity": "the level (0/−1) from the conduction edge, in eV", "methods_and_checks": ["Plane-wave PAW DFT in our DFT code, in periodic amorphous cells of about 72 metal atoms that a learned potential quenched and r²SCAN relaxed. r²SCAN found the structures, and the hybrids are single points there. DD-PBE0 has 1/ε∞ of exact exchange, and HISS is a double range-separated hybrid. Each site is an O that was chosen at random, apart from its cell's others. \"HSE06, relaxed\" is no single point, but has each structure converged again in HSE06. At each charge DFT relaxed starting structures about the site. Where a first round of those gave a form of the wanted sort, with an even number of electrons, a learned potential proposed more. The lowest form of that sort was taken, which needn't be the lowest in the cell. Where hops were searched, it then settled, step by step, into any lower minimum that it reaches with its charge kept, either over less than 0.2 eV or, if that minimum is no hop away, by a way no higher than its lowest hop. The film wasn't annealed about it. At −1 it's the ion N³⁻ at the chosen O's site, or within 2.5 Å of it. At 0 that N has one hole, and at +1 it's bonded to a neighbouring O, wherever the two then lie. A lone N with two holes, or one that is bonded to several O, wasn't searched. A single hole counts as trapped if two atoms have at least 0.45 of its spin in r²SCAN, by Hirshfeld's moments. r²SCAN tends to spread a hole, and to distort the film too little about it. It may find none where a hybrid would, and the hybrids' single points may bind one too weakly. That, or a missed form, would make the correlation energy U too low. A formation energy has the Fermi level at the same method's conduction edge, counts N from ½N₂ and O from ½O₂ at rest, and has Kumagai and Oba's correction for a charge's images. A level (q/q′) is the Fermi level at which those charges' lowest forms tie. Unless they say otherwise, levels are counted from the same method's conduction edge in the perfect cell, with its atoms at rest, so a positive one is in the band. The valence edge is that cell's highest filled level, and a level under it means that the holes would rather be in the band. Two charges' forms may lie at different places, and what is calculated from both then includes the energy of that move. A site that has no such form, as one that traps nothing, has no value. At 30 sites of ten such defects in three compositions, r²SCAN's search was repeated with up to twice the starts and other random shakes. Of their 55 forms, 51 kept their energy within 0.05 eV. The other four differed by 0.3 to 0.5 eV (20 to 35% of r²SCAN's mean gap), two each way, so a search can miss a lower form. In cells four times as large, relaxed again in r²SCAN at the lower cutoff and with no new search, 55 formation energies moved by 0.13 eV, and 39 levels by 0.12 (root mean squares; both about 9% of that gap). Those of charged added O, of two holes and of two trapped electrons moved by up to 0.5. At the same structures, 16 r²SCAN levels differed in VASP by 0.04 eV, and 47 formation energies by 0.08 (root mean squares; 3 and 6% of that gap). From each method's conduction edge, 27 two-electron levels of added O, and of N, F or Cl in an O's place, lay on average 0.60 eV higher in r²SCAN than in the RPA with G₀W₀'s edge, and 0.42 higher in HSE06 (20 and 14% of G₀W₀'s gap). DD-PBE0's and HISS's differed from the RPA's by 2 and 4% of it (root mean squares). No energy or level of this defect in an amorphous film was compared with a measurement, so those and their trends with composition are unchecked. In crystals, the enthalpies of making Zn₃N₂, GaN and InN from their metals' oxides and N₂, with O₂ given off, were compared with measured ones, at 298 K and with r²SCAN's harmonic modes. HSE06's were 8% too low (0.39 eV for each N; a root mean square), which misses our bar of 0.2 eV, DD-PBE0's 8%, r²SCAN's 6% and HISS's 3%. HSE06's changes between metals were off by 22% of the measured changes, within our bar of 50%. In crystalline ZnO, the (0/−1) level's depth under the conduction edge was compared with a measured optical threshold. HSE06's was 45% too shallow (0.95 eV), which misses our bar of 0.3 eV, r²SCAN's 72%, DD-PBE0's 30% and HISS's 27%, though a threshold can overstate a level's depth. There HSE06 puts most of the neutral form's hole on N, as is observed. The level's change between oxides is unchecked. HSE06's gap of amorphous InGaZnO₄ is 21% under measured ones, and DD-PBE0's and HISS's are 8 to 9% over."], "members": [{"member": "cell 1, site 117 (In2Zn)", "r²SCAN": 0.28, "HSE06": 0.05, "DD-PBE0": -0.27, "HISS": -0.1, "HSE06, relaxed": 0.01}, {"member": "cell 1, site 143 (InZn2)", "r²SCAN": -0.47, "HSE06": -0.75, "DD-PBE0": -1.07, "HISS": -0.99, "HSE06, relaxed": -0.77}, {"member": "cell 2, site 155 (InGaZn2)", "r²SCAN": -1.11, "HSE06": -1.51, "DD-PBE0": -1.86, "HISS": -1.85, "HSE06, relaxed": -1.53}, {"member": "cell 2, site 161 (Ga2Zn)", "note": "Its defect led to a lower form of the cell.", "r²SCAN": -0.67, "HSE06": -1.02, "DD-PBE0": -1.35, "HISS": -1.29}, {"member": "cell 3, site 121 (In2Zn2)", "r²SCAN": -0.54, "HSE06": -0.97, "DD-PBE0": -1.32, "HISS": -1.35, "HSE06, relaxed": -0.97}, {"member": "cell 3, site 135 (In4)", "note": "Its defect led to a lower form of the cell.", "r²SCAN": -0.39, "HSE06": -0.75, "DD-PBE0": -1.09, "HISS": -1.06}, {"member": "cell 4, site 109 (GaZn3)", "r²SCAN": -0.36, "HSE06": -0.78, "DD-PBE0": -1.12, "HISS": -1.15, "HSE06, relaxed": -0.81}, {"member": "cell 4, site 117 (In2Zn2)", "r²SCAN": -0.46, "HSE06": -0.81, "DD-PBE0": -1.15, "HISS": -1.12, "HSE06, relaxed": -0.84}, {"member": "cell 5, site 154 (In3Zn)", "r²SCAN": -0.21, "HSE06": -0.48, "DD-PBE0": -0.81, "HISS": -0.72, "HSE06, relaxed": -0.52}, {"member": "cell 5, site 88 (InZn2)", "r²SCAN": 0.17, "HSE06": -0.15, "DD-PBE0": -0.48, "HISS": -0.38, "HSE06, relaxed": -0.17}, {"member": "cell 6, site 119 (In3Zn)", "r²SCAN": -0.29, "HSE06": -0.65, "DD-PBE0": -0.98, "HISS": -0.93, "HSE06, relaxed": -0.68}, {"member": "cell 6, site 121 (In2Ga)", "r²SCAN": -0.08, "HSE06": -0.29, "DD-PBE0": -0.61, "HISS": -0.41, "HSE06, relaxed": -0.35}, {"member": "cell 7, site 161 (In2Zn2)", "r²SCAN": -0.36, "HSE06": -0.71, "DD-PBE0": -1.05, "HISS": -1.01, "HSE06, relaxed": -0.75}, {"member": "cell 7, site 80 (GaZn2)", "r²SCAN": 0.11, "HSE06": -0.18, "DD-PBE0": -0.5, "HISS": -0.32, "HSE06, relaxed": -0.21}], "agreement": {"margin": 0.05, "all methods": {"on_each_member's_sign": {"agree": 11, "disagree": 3}, "on_each_pair's_order": {"agree": 80, "disagree": 4, "too_close_to_tell": 7}}, "HSE06 against r²SCAN": {"on_each_member's_sign": {"agree": 11, "disagree": 2, "too_close_to_tell": 1}, "on_each_pair's_order": {"agree": 81, "disagree": 0, "too_close_to_tell": 10}, "mean_difference": -0.33, "mean_absolute_difference_as_percent_of_the_mean_size": 84.0, "mean_absolute_difference_in_changes_between_members_as_percent_of_their_mean_size": 19.0}, "DD-PBE0 against r²SCAN": {"on_each_member's_sign": {"agree": 11, "disagree": 3}, "on_each_pair's_order": {"agree": 81, "disagree": 0, "too_close_to_tell": 10}, "mean_difference": -0.663, "mean_absolute_difference_as_percent_of_the_mean_size": 168.7, "mean_absolute_difference_in_changes_between_members_as_percent_of_their_mean_size": 21.7}, "HISS against r²SCAN": {"on_each_member's_sign": {"agree": 11, "disagree": 3}, "on_each_pair's_order": {"agree": 80, "disagree": 4, "too_close_to_tell": 7}, "mean_difference": -0.593, "mean_absolute_difference_as_percent_of_the_mean_size": 150.9, "mean_absolute_difference_in_changes_between_members_as_percent_of_their_mean_size": 41.9}, "HSE06, relaxed against r²SCAN": {"on_each_member's_sign": {"agree": 9, "disagree": 2, "too_close_to_tell": 1}, "on_each_pair's_order": {"agree": 60, "disagree": 0, "too_close_to_tell": 6}, "mean_difference": -0.356, "mean_absolute_difference_as_percent_of_the_mean_size": 96.2, "mean_absolute_difference_in_changes_between_members_as_percent_of_their_mean_size": 17.4}}}, {"quantity": "the level (+1/−1) over the valence edge, in eV", "methods_and_checks": ["Plane-wave PAW DFT in our DFT code, in periodic amorphous cells of about 72 metal atoms that a learned potential quenched and r²SCAN relaxed. r²SCAN found the structures, and the hybrids are single points there. DD-PBE0 has 1/ε∞ of exact exchange, and HISS is a double range-separated hybrid. Each site is an O that was chosen at random, apart from its cell's others. \"HSE06, relaxed\" is no single point, but has each structure converged again in HSE06. At each charge DFT relaxed starting structures about the site. Where a first round of those gave a form of the wanted sort, with an even number of electrons, a learned potential proposed more. The lowest form of that sort was taken, which needn't be the lowest in the cell. Where hops were searched, it then settled, step by step, into any lower minimum that it reaches with its charge kept, either over less than 0.2 eV or, if that minimum is no hop away, by a way no higher than its lowest hop. The film wasn't annealed about it. At −1 it's the ion N³⁻ at the chosen O's site, or within 2.5 Å of it. At 0 that N has one hole, and at +1 it's bonded to a neighbouring O, wherever the two then lie. A lone N with two holes, or one that is bonded to several O, wasn't searched. A single hole counts as trapped if two atoms have at least 0.45 of its spin in r²SCAN, by Hirshfeld's moments. r²SCAN tends to spread a hole, and to distort the film too little about it. It may find none where a hybrid would, and the hybrids' single points may bind one too weakly. That, or a missed form, would make the correlation energy U too low. A formation energy has the Fermi level at the same method's conduction edge, counts N from ½N₂ and O from ½O₂ at rest, and has Kumagai and Oba's correction for a charge's images. A level (q/q′) is the Fermi level at which those charges' lowest forms tie. Unless they say otherwise, levels are counted from the same method's conduction edge in the perfect cell, with its atoms at rest, so a positive one is in the band. The valence edge is that cell's highest filled level, and a level under it means that the holes would rather be in the band. Two charges' forms may lie at different places, and what is calculated from both then includes the energy of that move. A site that has no such form, as one that traps nothing, has no value. At 30 sites of ten such defects in three compositions, r²SCAN's search was repeated with up to twice the starts and other random shakes. Of their 55 forms, 51 kept their energy within 0.05 eV. The other four differed by 0.3 to 0.5 eV (20 to 35% of r²SCAN's mean gap), two each way, so a search can miss a lower form. In cells four times as large, relaxed again in r²SCAN at the lower cutoff and with no new search, 55 formation energies moved by 0.13 eV, and 39 levels by 0.12 (root mean squares; both about 9% of that gap). Those of charged added O, of two holes and of two trapped electrons moved by up to 0.5. At the same structures, 16 r²SCAN levels differed in VASP by 0.04 eV, and 47 formation energies by 0.08 (root mean squares; 3 and 6% of that gap). From each method's conduction edge, 27 two-electron levels of added O, and of N, F or Cl in an O's place, lay on average 0.60 eV higher in r²SCAN than in the RPA with G₀W₀'s edge, and 0.42 higher in HSE06 (20 and 14% of G₀W₀'s gap). DD-PBE0's and HISS's differed from the RPA's by 2 and 4% of it (root mean squares). No energy or level of this defect in an amorphous film was compared with a measurement, so those and their trends with composition are unchecked. In crystals, the enthalpies of making Zn₃N₂, GaN and InN from their metals' oxides and N₂, with O₂ given off, were compared with measured ones, at 298 K and with r²SCAN's harmonic modes. HSE06's were 8% too low (0.39 eV for each N; a root mean square), which misses our bar of 0.2 eV, DD-PBE0's 8%, r²SCAN's 6% and HISS's 3%. HSE06's changes between metals were off by 22% of the measured changes, within our bar of 50%. In crystalline ZnO, the (0/−1) level's depth under the conduction edge was compared with a measured optical threshold. HSE06's was 45% too shallow (0.95 eV), which misses our bar of 0.3 eV, r²SCAN's 72%, DD-PBE0's 30% and HISS's 27%, though a threshold can overstate a level's depth. There HSE06 puts most of the neutral form's hole on N, as is observed. The level's change between oxides is unchecked. HSE06's gap of amorphous InGaZnO₄ is 21% under measured ones, and DD-PBE0's and HISS's are 8 to 9% over."], "members": [{"member": "cell 1, site 117 (In2Zn)", "note": "Its charges' forms lie 2.2 Å apart.", "r²SCAN": 0.87, "HSE06": 1.83, "DD-PBE0": 2.28, "HISS": 2.37, "HSE06, relaxed": 1.86}, {"member": "cell 1, site 143 (InZn2)", "r²SCAN": 0.56, "HSE06": 1.52, "DD-PBE0": 1.96, "HISS": 2.0, "HSE06, relaxed": 1.55}, {"member": "cell 2, site 155 (InGaZn2)", "note": "Its charges' forms lie 2.3 Å apart.", "r²SCAN": 0.1, "HSE06": 1.03, "DD-PBE0": 1.47, "HISS": 1.48, "HSE06, relaxed": 1.06}, {"member": "cell 2, site 161 (Ga2Zn)", "note": "Its defect led to a lower form of the cell.", "r²SCAN": 0.73, "HSE06": 1.71, "DD-PBE0": 2.16, "HISS": 2.31, "HSE06, relaxed": 1.72}, {"member": "cell 3, site 121 (In2Zn2)", "r²SCAN": 0.35, "HSE06": 1.32, "DD-PBE0": 1.76, "HISS": 1.75, "HSE06, relaxed": 1.34}, {"member": "cell 3, site 135 (In4)", "note": "Its defect led to a lower form of the cell.", "r²SCAN": 0.73, "HSE06": 1.65, "DD-PBE0": 2.1, "HISS": 2.15, "HSE06, relaxed": 1.67}, {"member": "cell 4, site 109 (GaZn3)", "r²SCAN": 0.56, "HSE06": 1.47, "DD-PBE0": 1.91, "HISS": 1.96, "HSE06, relaxed": 1.5}, {"member": "cell 4, site 117 (In2Zn2)", "r²SCAN": 0.48, "HSE06": 1.44, "DD-PBE0": 1.88, "HISS": 1.97, "HSE06, relaxed": 1.47}, {"member": "cell 5, site 154 (In3Zn)", "r²SCAN": 0.85, "HSE06": 1.76, "DD-PBE0": 2.21, "HISS": 2.34, "HSE06, relaxed": 1.79}, {"member": "cell 5, site 88 (InZn2)", "r²SCAN": 1.39, "HSE06": 2.27, "DD-PBE0": 2.72, "HISS": 2.83, "HSE06, relaxed": 2.29}, {"member": "cell 6, site 119 (In3Zn)", "r²SCAN": 0.7, "HSE06": 1.62, "DD-PBE0": 2.06, "HISS": 2.1, "HSE06, relaxed": 1.66}, {"member": "cell 6, site 121 (In2Ga)", "r²SCAN": 0.84, "HSE06": 1.8, "DD-PBE0": 2.25, "HISS": 2.37, "HSE06, relaxed": 1.84}, {"member": "cell 7, site 161 (In2Zn2)", "note": "Its charges' forms lie 2.7 Å apart.", "r²SCAN": 0.51, "HSE06": 1.42, "DD-PBE0": 1.87, "HISS": 1.88, "HSE06, relaxed": 1.44}, {"member": "cell 7, site 80 (GaZn2)", "r²SCAN": 0.97, "HSE06": 1.91, "DD-PBE0": 2.35, "HISS": 2.42, "HSE06, relaxed": 1.92}], "agreement": {"margin": 0.05, "all methods": {"on_each_member's_sign": {"agree": 14, "disagree": 0}, "on_each_pair's_order": {"agree": 76, "disagree": 0, "too_close_to_tell": 15}}, "HSE06 against r²SCAN": {"on_each_member's_sign": {"agree": 14, "disagree": 0}, "on_each_pair's_order": {"agree": 79, "disagree": 0, "too_close_to_tell": 12}, "mean_difference": 0.936, "mean_absolute_difference_as_percent_of_the_mean_size": 136.0, "mean_absolute_difference_in_changes_between_members_as_percent_of_their_mean_size": 9.8}, "DD-PBE0 against r²SCAN": {"on_each_member's_sign": {"agree": 14, "disagree": 0}, "on_each_pair's_order": {"agree": 79, "disagree": 0, "too_close_to_tell": 12}, "mean_difference": 1.38, "mean_absolute_difference_as_percent_of_the_mean_size": 200.6, "mean_absolute_difference_in_changes_between_members_as_percent_of_their_mean_size": 9.7}, "HISS against r²SCAN": {"on_each_member's_sign": {"agree": 14, "disagree": 0}, "on_each_pair's_order": {"agree": 76, "disagree": 0, "too_close_to_tell": 15}, "mean_difference": 1.45, "mean_absolute_difference_as_percent_of_the_mean_size": 210.5, "mean_absolute_difference_in_changes_between_members_as_percent_of_their_mean_size": 20.5}, "HSE06, relaxed against r²SCAN": {"on_each_member's_sign": {"agree": 14, "disagree": 0}, "on_each_pair's_order": {"agree": 80, "disagree": 0, "too_close_to_tell": 11}, "mean_difference": 0.962, "mean_absolute_difference_as_percent_of_the_mean_size": 139.7, "mean_absolute_difference_in_changes_between_members_as_percent_of_their_mean_size": 10.0}}}, {"quantity": "the level (+1/0) over the valence edge, in eV", "methods_and_checks": ["Plane-wave PAW DFT in our DFT code, in periodic amorphous cells of about 72 metal atoms that a learned potential quenched and r²SCAN relaxed. r²SCAN found the structures, and the hybrids are single points there. DD-PBE0 has 1/ε∞ of exact exchange, and HISS is a double range-separated hybrid. Each site is an O that was chosen at random, apart from its cell's others. \"HSE06, relaxed\" is no single point, but has each structure converged again in HSE06. At each charge DFT relaxed starting structures about the site. Where a first round of those gave a form of the wanted sort, with an even number of electrons, a learned potential proposed more. The lowest form of that sort was taken, which needn't be the lowest in the cell. Where hops were searched, it then settled, step by step, into any lower minimum that it reaches with its charge kept, either over less than 0.2 eV or, if that minimum is no hop away, by a way no higher than its lowest hop. The film wasn't annealed about it. At −1 it's the ion N³⁻ at the chosen O's site, or within 2.5 Å of it. At 0 that N has one hole, and at +1 it's bonded to a neighbouring O, wherever the two then lie. A lone N with two holes, or one that is bonded to several O, wasn't searched. A single hole counts as trapped if two atoms have at least 0.45 of its spin in r²SCAN, by Hirshfeld's moments. r²SCAN tends to spread a hole, and to distort the film too little about it. It may find none where a hybrid would, and the hybrids' single points may bind one too weakly. That, or a missed form, would make the correlation energy U too low. A formation energy has the Fermi level at the same method's conduction edge, counts N from ½N₂ and O from ½O₂ at rest, and has Kumagai and Oba's correction for a charge's images. A level (q/q′) is the Fermi level at which those charges' lowest forms tie. Unless they say otherwise, levels are counted from the same method's conduction edge in the perfect cell, with its atoms at rest, so a positive one is in the band. The valence edge is that cell's highest filled level, and a level under it means that the holes would rather be in the band. Two charges' forms may lie at different places, and what is calculated from both then includes the energy of that move. A site that has no such form, as one that traps nothing, has no value. At 30 sites of ten such defects in three compositions, r²SCAN's search was repeated with up to twice the starts and other random shakes. Of their 55 forms, 51 kept their energy within 0.05 eV. The other four differed by 0.3 to 0.5 eV (20 to 35% of r²SCAN's mean gap), two each way, so a search can miss a lower form. In cells four times as large, relaxed again in r²SCAN at the lower cutoff and with no new search, 55 formation energies moved by 0.13 eV, and 39 levels by 0.12 (root mean squares; both about 9% of that gap). Those of charged added O, of two holes and of two trapped electrons moved by up to 0.5. At the same structures, 16 r²SCAN levels differed in VASP by 0.04 eV, and 47 formation energies by 0.08 (root mean squares; 3 and 6% of that gap). From each method's conduction edge, 27 two-electron levels of added O, and of N, F or Cl in an O's place, lay on average 0.60 eV higher in r²SCAN than in the RPA with G₀W₀'s edge, and 0.42 higher in HSE06 (20 and 14% of G₀W₀'s gap). DD-PBE0's and HISS's differed from the RPA's by 2 and 4% of it (root mean squares). No energy or level of this defect in an amorphous film was compared with a measurement, so those and their trends with composition are unchecked. In crystals, the enthalpies of making Zn₃N₂, GaN and InN from their metals' oxides and N₂, with O₂ given off, were compared with measured ones, at 298 K and with r²SCAN's harmonic modes. HSE06's were 8% too low (0.39 eV for each N; a root mean square), which misses our bar of 0.2 eV, DD-PBE0's 8%, r²SCAN's 6% and HISS's 3%. HSE06's changes between metals were off by 22% of the measured changes, within our bar of 50%. In crystalline ZnO, the (0/−1) level's depth under the conduction edge was compared with a measured optical threshold. HSE06's was 45% too shallow (0.95 eV), which misses our bar of 0.3 eV, r²SCAN's 72%, DD-PBE0's 30% and HISS's 27%, though a threshold can overstate a level's depth. There HSE06 puts most of the neutral form's hole on N, as is observed. The level's change between oxides is unchecked. HSE06's gap of amorphous InGaZnO₄ is 21% under measured ones, and DD-PBE0's and HISS's are 8 to 9% over."], "members": [{"member": "cell 1, site 117 (In2Zn)", "r²SCAN": 0.53, "HSE06": 1.6, "DD-PBE0": 2.02, "HISS": 1.93, "HSE06, relaxed": 1.64}, {"member": "cell 1, site 143 (InZn2)", "r²SCAN": 0.66, "HSE06": 1.76, "DD-PBE0": 2.19, "HISS": 2.09, "HSE06, relaxed": 1.8}, {"member": "cell 2, site 155 (InGaZn2)", "note": "Its charges' forms lie 2.1 Å apart.", "r²SCAN": 0.16, "HSE06": 1.32, "DD-PBE0": 1.76, "HISS": 1.67, "HSE06, relaxed": 1.35}, {"member": "cell 2, site 161 (Ga2Zn)", "note": "Its defect led to a lower form of the cell.", "r²SCAN": 1.01, "HSE06": 2.24, "DD-PBE0": 2.69, "HISS": 2.79}, {"member": "cell 3, site 121 (In2Zn2)", "r²SCAN": 0.14, "HSE06": 1.34, "DD-PBE0": 1.78, "HISS": 1.69, "HSE06, relaxed": 1.32}, {"member": "cell 3, site 135 (In4)", "note": "Its defect led to a lower form of the cell.", "r²SCAN": 0.56, "HSE06": 1.65, "DD-PBE0": 2.09, "HISS": 2.05}, {"member": "cell 4, site 109 (GaZn3)", "r²SCAN": 0.35, "HSE06": 1.49, "DD-PBE0": 1.92, "HISS": 1.92, "HSE06, relaxed": 1.52}, {"member": "cell 4, site 117 (In2Zn2)", "r²SCAN": 0.28, "HSE06": 1.46, "DD-PBE0": 1.9, "HISS": 1.9, "HSE06, relaxed": 1.48}, {"member": "cell 5, site 154 (In3Zn)", "r²SCAN": 0.72, "HSE06": 1.75, "DD-PBE0": 2.19, "HISS": 2.21, "HSE06, relaxed": 1.78}, {"member": "cell 5, site 88 (InZn2)", "r²SCAN": 1.41, "HSE06": 2.44, "DD-PBE0": 2.87, "HISS": 2.84, "HSE06, relaxed": 2.44}, {"member": "cell 6, site 119 (In3Zn)", "r²SCAN": 0.68, "HSE06": 1.77, "DD-PBE0": 2.21, "HISS": 2.14, "HSE06, relaxed": 1.82}, {"member": "cell 6, site 121 (In2Ga)", "r²SCAN": 0.75, "HSE06": 1.79, "DD-PBE0": 2.22, "HISS": 2.14, "HSE06, relaxed": 1.85}, {"member": "cell 7, site 161 (In2Zn2)", "note": "Its charges' forms lie 2.8 Å apart.", "r²SCAN": 0.27, "HSE06": 1.32, "DD-PBE0": 1.75, "HISS": 1.62, "HSE06, relaxed": 1.34}, {"member": "cell 7, site 80 (GaZn2)", "note": "Its charges' forms lie 2.2 Å apart.", "r²SCAN": 0.72, "HSE06": 1.75, "DD-PBE0": 2.17, "HISS": 2.0, "HSE06, relaxed": 1.76}], "agreement": {"margin": 0.05, "all methods": {"on_each_member's_sign": {"agree": 14, "disagree": 0}, "on_each_pair's_order": {"agree": 70, "disagree": 3, "too_close_to_tell": 18}}, "HSE06 against r²SCAN": {"on_each_member's_sign": {"agree": 14, "disagree": 0}, "on_each_pair's_order": {"agree": 75, "disagree": 0, "too_close_to_tell": 16}, "mean_difference": 1.1, "mean_absolute_difference_as_percent_of_the_mean_size": 187.4, "mean_absolute_difference_in_changes_between_members_as_percent_of_their_mean_size": 20.2}, "DD-PBE0 against r²SCAN": {"on_each_member's_sign": {"agree": 14, "disagree": 0}, "on_each_pair's_order": {"agree": 75, "disagree": 0, "too_close_to_tell": 16}, "mean_difference": 1.54, "mean_absolute_difference_as_percent_of_the_mean_size": 261.2, "mean_absolute_difference_in_changes_between_members_as_percent_of_their_mean_size": 21.9}, "HISS against r²SCAN": {"on_each_member's_sign": {"agree": 14, "disagree": 0}, "on_each_pair's_order": {"agree": 71, "disagree": 2, "too_close_to_tell": 18}, "mean_difference": 1.48, "mean_absolute_difference_as_percent_of_the_mean_size": 251.8, "mean_absolute_difference_in_changes_between_members_as_percent_of_their_mean_size": 35.8}, "HSE06, relaxed against r²SCAN": {"on_each_member's_sign": {"agree": 12, "disagree": 0}, "on_each_pair's_order": {"agree": 51, "disagree": 0, "too_close_to_tell": 15}, "mean_difference": 1.12, "mean_absolute_difference_as_percent_of_the_mean_size": 201.3, "mean_absolute_difference_in_changes_between_members_as_percent_of_their_mean_size": 18.3}}}, {"quantity": "the level (0/−1) over the valence edge, in eV", "methods_and_checks": ["Plane-wave PAW DFT in our DFT code, in periodic amorphous cells of about 72 metal atoms that a learned potential quenched and r²SCAN relaxed. r²SCAN found the structures, and the hybrids are single points there. DD-PBE0 has 1/ε∞ of exact exchange, and HISS is a double range-separated hybrid. Each site is an O that was chosen at random, apart from its cell's others. \"HSE06, relaxed\" is no single point, but has each structure converged again in HSE06. At each charge DFT relaxed starting structures about the site. Where a first round of those gave a form of the wanted sort, with an even number of electrons, a learned potential proposed more. The lowest form of that sort was taken, which needn't be the lowest in the cell. Where hops were searched, it then settled, step by step, into any lower minimum that it reaches with its charge kept, either over less than 0.2 eV or, if that minimum is no hop away, by a way no higher than its lowest hop. The film wasn't annealed about it. At −1 it's the ion N³⁻ at the chosen O's site, or within 2.5 Å of it. At 0 that N has one hole, and at +1 it's bonded to a neighbouring O, wherever the two then lie. A lone N with two holes, or one that is bonded to several O, wasn't searched. A single hole counts as trapped if two atoms have at least 0.45 of its spin in r²SCAN, by Hirshfeld's moments. r²SCAN tends to spread a hole, and to distort the film too little about it. It may find none where a hybrid would, and the hybrids' single points may bind one too weakly. That, or a missed form, would make the correlation energy U too low. A formation energy has the Fermi level at the same method's conduction edge, counts N from ½N₂ and O from ½O₂ at rest, and has Kumagai and Oba's correction for a charge's images. A level (q/q′) is the Fermi level at which those charges' lowest forms tie. Unless they say otherwise, levels are counted from the same method's conduction edge in the perfect cell, with its atoms at rest, so a positive one is in the band. The valence edge is that cell's highest filled level, and a level under it means that the holes would rather be in the band. Two charges' forms may lie at different places, and what is calculated from both then includes the energy of that move. A site that has no such form, as one that traps nothing, has no value. At 30 sites of ten such defects in three compositions, r²SCAN's search was repeated with up to twice the starts and other random shakes. Of their 55 forms, 51 kept their energy within 0.05 eV. The other four differed by 0.3 to 0.5 eV (20 to 35% of r²SCAN's mean gap), two each way, so a search can miss a lower form. In cells four times as large, relaxed again in r²SCAN at the lower cutoff and with no new search, 55 formation energies moved by 0.13 eV, and 39 levels by 0.12 (root mean squares; both about 9% of that gap). Those of charged added O, of two holes and of two trapped electrons moved by up to 0.5. At the same structures, 16 r²SCAN levels differed in VASP by 0.04 eV, and 47 formation energies by 0.08 (root mean squares; 3 and 6% of that gap). From each method's conduction edge, 27 two-electron levels of added O, and of N, F or Cl in an O's place, lay on average 0.60 eV higher in r²SCAN than in the RPA with G₀W₀'s edge, and 0.42 higher in HSE06 (20 and 14% of G₀W₀'s gap). DD-PBE0's and HISS's differed from the RPA's by 2 and 4% of it (root mean squares). No energy or level of this defect in an amorphous film was compared with a measurement, so those and their trends with composition are unchecked. In crystals, the enthalpies of making Zn₃N₂, GaN and InN from their metals' oxides and N₂, with O₂ given off, were compared with measured ones, at 298 K and with r²SCAN's harmonic modes. HSE06's were 8% too low (0.39 eV for each N; a root mean square), which misses our bar of 0.2 eV, DD-PBE0's 8%, r²SCAN's 6% and HISS's 3%. HSE06's changes between metals were off by 22% of the measured changes, within our bar of 50%. In crystalline ZnO, the (0/−1) level's depth under the conduction edge was compared with a measured optical threshold. HSE06's was 45% too shallow (0.95 eV), which misses our bar of 0.3 eV, r²SCAN's 72%, DD-PBE0's 30% and HISS's 27%, though a threshold can overstate a level's depth. There HSE06 puts most of the neutral form's hole on N, as is observed. The level's change between oxides is unchecked. HSE06's gap of amorphous InGaZnO₄ is 21% under measured ones, and DD-PBE0's and HISS's are 8 to 9% over."], "members": [{"member": "cell 1, site 117 (In2Zn)", "r²SCAN": 1.21, "HSE06": 2.07, "DD-PBE0": 2.54, "HISS": 2.81, "HSE06, relaxed": 2.08}, {"member": "cell 1, site 143 (InZn2)", "r²SCAN": 0.46, "HSE06": 1.27, "DD-PBE0": 1.74, "HISS": 1.92, "HSE06, relaxed": 1.3}, {"member": "cell 2, site 155 (InGaZn2)", "r²SCAN": 0.03, "HSE06": 0.73, "DD-PBE0": 1.17, "HISS": 1.3, "HSE06, relaxed": 0.77}, {"member": "cell 2, site 161 (Ga2Zn)", "note": "Its defect led to a lower form of the cell.", "r²SCAN": 0.45, "HSE06": 1.18, "DD-PBE0": 1.64, "HISS": 1.83}, {"member": "cell 3, site 121 (In2Zn2)", "r²SCAN": 0.56, "HSE06": 1.3, "DD-PBE0": 1.74, "HISS": 1.81, "HSE06, relaxed": 1.35}, {"member": "cell 3, site 135 (In4)", "note": "Its defect led to a lower form of the cell.", "r²SCAN": 0.89, "HSE06": 1.65, "DD-PBE0": 2.11, "HISS": 2.25}, {"member": "cell 4, site 109 (GaZn3)", "r²SCAN": 0.78, "HSE06": 1.45, "DD-PBE0": 1.89, "HISS": 1.99, "HSE06, relaxed": 1.48}, {"member": "cell 4, site 117 (In2Zn2)", "r²SCAN": 0.67, "HSE06": 1.42, "DD-PBE0": 1.87, "HISS": 2.03, "HSE06, relaxed": 1.46}, {"member": "cell 5, site 154 (In3Zn)", "r²SCAN": 0.99, "HSE06": 1.78, "DD-PBE0": 2.24, "HISS": 2.47, "HSE06, relaxed": 1.8}, {"member": "cell 5, site 88 (InZn2)", "r²SCAN": 1.36, "HSE06": 2.11, "DD-PBE0": 2.57, "HISS": 2.82, "HSE06, relaxed": 2.15}, {"member": "cell 6, site 119 (In3Zn)", "r²SCAN": 0.71, "HSE06": 1.46, "DD-PBE0": 1.91, "HISS": 2.07, "HSE06, relaxed": 1.5}, {"member": "cell 6, site 121 (In2Ga)", "r²SCAN": 0.92, "HSE06": 1.82, "DD-PBE0": 2.29, "HISS": 2.59, "HSE06, relaxed": 1.83}, {"member": "cell 7, site 161 (In2Zn2)", "r²SCAN": 0.76, "HSE06": 1.53, "DD-PBE0": 1.98, "HISS": 2.14, "HSE06, relaxed": 1.54}, {"member": "cell 7, site 80 (GaZn2)", "r²SCAN": 1.22, "HSE06": 2.06, "DD-PBE0": 2.53, "HISS": 2.83, "HSE06, relaxed": 2.07}], "agreement": {"margin": 0.05, "all methods": {"on_each_member's_sign": {"agree": 13, "disagree": 0, "too_close_to_tell": 1}, "on_each_pair's_order": {"agree": 78, "disagree": 3, "too_close_to_tell": 10}}, "HSE06 against r²SCAN": {"on_each_member's_sign": {"agree": 13, "disagree": 0, "too_close_to_tell": 1}, "on_each_pair's_order": {"agree": 79, "disagree": 0, "too_close_to_tell": 12}, "mean_difference": 0.773, "mean_absolute_difference_as_percent_of_the_mean_size": 98.3, "mean_absolute_difference_in_changes_between_members_as_percent_of_their_mean_size": 17.4}, "DD-PBE0 against r²SCAN": {"on_each_member's_sign": {"agree": 13, "disagree": 0, "too_close_to_tell": 1}, "on_each_pair's_order": {"agree": 79, "disagree": 0, "too_close_to_tell": 12}, "mean_difference": 1.23, "mean_absolute_difference_as_percent_of_the_mean_size": 156.3, "mean_absolute_difference_in_changes_between_members_as_percent_of_their_mean_size": 20.3}, "HISS against r²SCAN": {"on_each_member's_sign": {"agree": 13, "disagree": 0, "too_close_to_tell": 1}, "on_each_pair's_order": {"agree": 78, "disagree": 3, "too_close_to_tell": 10}, "mean_difference": 1.42, "mean_absolute_difference_as_percent_of_the_mean_size": 180.3, "mean_absolute_difference_in_changes_between_members_as_percent_of_their_mean_size": 39.0}, "HSE06, relaxed against r²SCAN": {"on_each_member's_sign": {"agree": 11, "disagree": 0, "too_close_to_tell": 1}, "on_each_pair's_order": {"agree": 58, "disagree": 0, "too_close_to_tell": 8}, "mean_difference": 0.805, "mean_absolute_difference_as_percent_of_the_mean_size": 99.9, "mean_absolute_difference_in_changes_between_members_as_percent_of_their_mean_size": 15.1}}}, {"quantity": "the correlation energy U, which is the second electron's level less the first's, in eV", "methods_and_checks": ["Plane-wave PAW DFT in our DFT code, in periodic amorphous cells of about 72 metal atoms that a learned potential quenched and r²SCAN relaxed. r²SCAN found the structures, and the hybrids are single points there. DD-PBE0 has 1/ε∞ of exact exchange, and HISS is a double range-separated hybrid. Each site is an O that was chosen at random, apart from its cell's others. \"HSE06, relaxed\" is no single point, but has each structure converged again in HSE06. At each charge DFT relaxed starting structures about the site. Where a first round of those gave a form of the wanted sort, with an even number of electrons, a learned potential proposed more. The lowest form of that sort was taken, which needn't be the lowest in the cell. Where hops were searched, it then settled, step by step, into any lower minimum that it reaches with its charge kept, either over less than 0.2 eV or, if that minimum is no hop away, by a way no higher than its lowest hop. The film wasn't annealed about it. At −1 it's the ion N³⁻ at the chosen O's site, or within 2.5 Å of it. At 0 that N has one hole, and at +1 it's bonded to a neighbouring O, wherever the two then lie. A lone N with two holes, or one that is bonded to several O, wasn't searched. A single hole counts as trapped if two atoms have at least 0.45 of its spin in r²SCAN, by Hirshfeld's moments. r²SCAN tends to spread a hole, and to distort the film too little about it. It may find none where a hybrid would, and the hybrids' single points may bind one too weakly. That, or a missed form, would make the correlation energy U too low. A formation energy has the Fermi level at the same method's conduction edge, counts N from ½N₂ and O from ½O₂ at rest, and has Kumagai and Oba's correction for a charge's images. A level (q/q′) is the Fermi level at which those charges' lowest forms tie. Unless they say otherwise, levels are counted from the same method's conduction edge in the perfect cell, with its atoms at rest, so a positive one is in the band. The valence edge is that cell's highest filled level, and a level under it means that the holes would rather be in the band. Two charges' forms may lie at different places, and what is calculated from both then includes the energy of that move. A site that has no such form, as one that traps nothing, has no value. At 30 sites of ten such defects in three compositions, r²SCAN's search was repeated with up to twice the starts and other random shakes. Of their 55 forms, 51 kept their energy within 0.05 eV. The other four differed by 0.3 to 0.5 eV (20 to 35% of r²SCAN's mean gap), two each way, so a search can miss a lower form. In cells four times as large, relaxed again in r²SCAN at the lower cutoff and with no new search, 55 formation energies moved by 0.13 eV, and 39 levels by 0.12 (root mean squares; both about 9% of that gap). Those of charged added O, of two holes and of two trapped electrons moved by up to 0.5. At the same structures, 16 r²SCAN levels differed in VASP by 0.04 eV, and 47 formation energies by 0.08 (root mean squares; 3 and 6% of that gap). From each method's conduction edge, 27 two-electron levels of added O, and of N, F or Cl in an O's place, lay on average 0.60 eV higher in r²SCAN than in the RPA with G₀W₀'s edge, and 0.42 higher in HSE06 (20 and 14% of G₀W₀'s gap). DD-PBE0's and HISS's differed from the RPA's by 2 and 4% of it (root mean squares). No energy or level of this defect in an amorphous film was compared with a measurement, so those and their trends with composition are unchecked. In crystals, the enthalpies of making Zn₃N₂, GaN and InN from their metals' oxides and N₂, with O₂ given off, were compared with measured ones, at 298 K and with r²SCAN's harmonic modes. HSE06's were 8% too low (0.39 eV for each N; a root mean square), which misses our bar of 0.2 eV, DD-PBE0's 8%, r²SCAN's 6% and HISS's 3%. HSE06's changes between metals were off by 22% of the measured changes, within our bar of 50%. In crystalline ZnO, the (0/−1) level's depth under the conduction edge was compared with a measured optical threshold. HSE06's was 45% too shallow (0.95 eV), which misses our bar of 0.3 eV, r²SCAN's 72%, DD-PBE0's 30% and HISS's 27%, though a threshold can overstate a level's depth. There HSE06 puts most of the neutral form's hole on N, as is observed. The level's change between oxides is unchecked. HSE06's gap of amorphous InGaZnO₄ is 21% under measured ones, and DD-PBE0's and HISS's are 8 to 9% over."], "members": [{"member": "cell 1, site 117 (In2Zn)", "note": "Its charges' forms lie up to 2.2 Å apart.", "r²SCAN": 0.68, "HSE06": 0.47, "DD-PBE0": 0.51, "HISS": 0.88, "HSE06, relaxed": 0.44}, {"member": "cell 1, site 143 (InZn2)", "r²SCAN": -0.2, "HSE06": -0.49, "DD-PBE0": -0.46, "HISS": -0.16, "HSE06, relaxed": -0.49}, {"member": "cell 2, site 155 (InGaZn2)", "note": "Its charges' forms lie up to 2.3 Å apart.", "r²SCAN": -0.13, "HSE06": -0.59, "DD-PBE0": -0.59, "HISS": -0.37, "HSE06, relaxed": -0.58}, {"member": "cell 2, site 161 (Ga2Zn)", "note": "Its defect led to a lower form of the cell.", "r²SCAN": -0.56, "HSE06": -1.06, "DD-PBE0": -1.05, "HISS": -0.96}, {"member": "cell 3, site 121 (In2Zn2)", "r²SCAN": 0.43, "HSE06": -0.04, "DD-PBE0": -0.04, "HISS": 0.12, "HSE06, relaxed": 0.04}, {"member": "cell 3, site 135 (In4)", "note": "Its defect led to a lower form of the cell.", "r²SCAN": 0.33, "HSE06": 0.0, "DD-PBE0": 0.02, "HISS": 0.2}, {"member": "cell 4, site 109 (GaZn3)", "r²SCAN": 0.43, "HSE06": -0.04, "DD-PBE0": -0.03, "HISS": 0.07, "HSE06, relaxed": -0.04}, {"member": "cell 4, site 117 (In2Zn2)", "r²SCAN": 0.39, "HSE06": -0.05, "DD-PBE0": -0.03, "HISS": 0.13, "HSE06, relaxed": -0.02}, {"member": "cell 5, site 154 (In3Zn)", "r²SCAN": 0.27, "HSE06": 0.02, "DD-PBE0": 0.05, "HISS": 0.26, "HSE06, relaxed": 0.02}, {"member": "cell 5, site 88 (InZn2)", "r²SCAN": -0.05, "HSE06": -0.33, "DD-PBE0": -0.3, "HISS": -0.02, "HSE06, relaxed": -0.3}, {"member": "cell 6, site 119 (In3Zn)", "r²SCAN": 0.03, "HSE06": -0.31, "DD-PBE0": -0.29, "HISS": -0.07, "HSE06, relaxed": -0.32}, {"member": "cell 6, site 121 (In2Ga)", "r²SCAN": 0.18, "HSE06": 0.02, "DD-PBE0": 0.06, "HISS": 0.45, "HSE06, relaxed": -0.02}, {"member": "cell 7, site 161 (In2Zn2)", "note": "Its charges' forms lie up to 2.8 Å apart.", "r²SCAN": 0.49, "HSE06": 0.21, "DD-PBE0": 0.23, "HISS": 0.51, "HSE06, relaxed": 0.2}, {"member": "cell 7, site 80 (GaZn2)", "note": "Its charges' forms lie up to 2.2 Å apart.", "r²SCAN": 0.51, "HSE06": 0.31, "DD-PBE0": 0.36, "HISS": 0.83, "HSE06, relaxed": 0.31}], "agreement": {"margin": 0.05, "all methods": {"on_each_member's_sign": {"agree": 6, "disagree": 0, "too_close_to_tell": 8}, "on_each_pair's_order": {"agree": 72, "disagree": 13, "too_close_to_tell": 6}}, "HSE06 against r²SCAN": {"on_each_member's_sign": {"agree": 6, "disagree": 0, "too_close_to_tell": 8}, "on_each_pair's_order": {"agree": 73, "disagree": 7, "too_close_to_tell": 11}, "mean_difference": -0.334, "mean_absolute_difference_as_percent_of_the_mean_size": 100.0, "mean_absolute_difference_in_changes_between_members_as_percent_of_their_mean_size": 34.4}, "DD-PBE0 against r²SCAN": {"on_each_member's_sign": {"agree": 7, "disagree": 0, "too_close_to_tell": 7}, "on_each_pair's_order": {"agree": 73, "disagree": 8, "too_close_to_tell": 10}, "mean_difference": -0.311, "mean_absolute_difference_as_percent_of_the_mean_size": 93.2, "mean_absolute_difference_in_changes_between_members_as_percent_of_their_mean_size": 38.5}, "HISS against r²SCAN": {"on_each_member's_sign": {"agree": 12, "disagree": 0, "too_close_to_tell": 2}, "on_each_pair's_order": {"agree": 72, "disagree": 13, "too_close_to_tell": 6}, "mean_difference": -0.0664, "mean_absolute_difference_as_percent_of_the_mean_size": 57.5, "mean_absolute_difference_in_changes_between_members_as_percent_of_their_mean_size": 69.9}, "HSE06, relaxed against r²SCAN": {"on_each_member's_sign": {"agree": 5, "disagree": 0, "too_close_to_tell": 7}, "on_each_pair's_order": {"agree": 54, "disagree": 2, "too_close_to_tell": 10}, "mean_difference": -0.316, "mean_absolute_difference_as_percent_of_the_mean_size": 100.0, "mean_absolute_difference_in_changes_between_members_as_percent_of_their_mean_size": 33.5}}}, {"quantity": "the formation energy at charge +1, in eV", "methods_and_checks": ["Plane-wave PAW DFT in our DFT code, in periodic amorphous cells of about 72 metal atoms that a learned potential quenched and r²SCAN relaxed. r²SCAN found the structures, and the hybrids are single points there. DD-PBE0 has 1/ε∞ of exact exchange, and HISS is a double range-separated hybrid. Each site is an O that was chosen at random, apart from its cell's others. \"HSE06, relaxed\" is no single point, but has each structure converged again in HSE06. At each charge DFT relaxed starting structures about the site. Where a first round of those gave a form of the wanted sort, with an even number of electrons, a learned potential proposed more. The lowest form of that sort was taken, which needn't be the lowest in the cell. Where hops were searched, it then settled, step by step, into any lower minimum that it reaches with its charge kept, either over less than 0.2 eV or, if that minimum is no hop away, by a way no higher than its lowest hop. The film wasn't annealed about it. At −1 it's the ion N³⁻ at the chosen O's site, or within 2.5 Å of it. At 0 that N has one hole, and at +1 it's bonded to a neighbouring O, wherever the two then lie. A lone N with two holes, or one that is bonded to several O, wasn't searched. A single hole counts as trapped if two atoms have at least 0.45 of its spin in r²SCAN, by Hirshfeld's moments. r²SCAN tends to spread a hole, and to distort the film too little about it. It may find none where a hybrid would, and the hybrids' single points may bind one too weakly. That, or a missed form, would make the correlation energy U too low. A formation energy has the Fermi level at the same method's conduction edge, counts N from ½N₂ and O from ½O₂ at rest, and has Kumagai and Oba's correction for a charge's images. A level (q/q′) is the Fermi level at which those charges' lowest forms tie. Unless they say otherwise, levels are counted from the same method's conduction edge in the perfect cell, with its atoms at rest, so a positive one is in the band. The valence edge is that cell's highest filled level, and a level under it means that the holes would rather be in the band. Two charges' forms may lie at different places, and what is calculated from both then includes the energy of that move. A site that has no such form, as one that traps nothing, has no value. At 30 sites of ten such defects in three compositions, r²SCAN's search was repeated with up to twice the starts and other random shakes. Of their 55 forms, 51 kept their energy within 0.05 eV. The other four differed by 0.3 to 0.5 eV (20 to 35% of r²SCAN's mean gap), two each way, so a search can miss a lower form. In cells four times as large, relaxed again in r²SCAN at the lower cutoff and with no new search, 55 formation energies moved by 0.13 eV, and 39 levels by 0.12 (root mean squares; both about 9% of that gap). Those of charged added O, of two holes and of two trapped electrons moved by up to 0.5. At the same structures, 16 r²SCAN levels differed in VASP by 0.04 eV, and 47 formation energies by 0.08 (root mean squares; 3 and 6% of that gap). From each method's conduction edge, 27 two-electron levels of added O, and of N, F or Cl in an O's place, lay on average 0.60 eV higher in r²SCAN than in the RPA with G₀W₀'s edge, and 0.42 higher in HSE06 (20 and 14% of G₀W₀'s gap). DD-PBE0's and HISS's differed from the RPA's by 2 and 4% of it (root mean squares). No energy or level of this defect in an amorphous film was compared with a measurement, so those and their trends with composition are unchecked. In crystals, the enthalpies of making Zn₃N₂, GaN and InN from their metals' oxides and N₂, with O₂ given off, were compared with measured ones, at 298 K and with r²SCAN's harmonic modes. HSE06's were 8% too low (0.39 eV for each N; a root mean square), which misses our bar of 0.2 eV, DD-PBE0's 8%, r²SCAN's 6% and HISS's 3%. HSE06's changes between metals were off by 22% of the measured changes, within our bar of 50%. In crystalline ZnO, the (0/−1) level's depth under the conduction edge was compared with a measured optical threshold. HSE06's was 45% too shallow (0.95 eV), which misses our bar of 0.3 eV, r²SCAN's 72%, DD-PBE0's 30% and HISS's 27%, though a threshold can overstate a level's depth. There HSE06 puts most of the neutral form's hole on N, as is observed. The level's change between oxides is unchecked. HSE06's gap of amorphous InGaZnO₄ is 21% under measured ones, and DD-PBE0's and HISS's are 8 to 9% over."], "members": [{"member": "cell 1, site 117 (In2Zn)", "r²SCAN": 4.99, "HSE06": 5.05, "DD-PBE0": 5.41, "HISS": 5.66, "HSE06, relaxed": 5.05}, {"member": "cell 1, site 143 (InZn2)", "r²SCAN": 4.78, "HSE06": 4.86, "DD-PBE0": 5.22, "HISS": 5.5, "HSE06, relaxed": 4.86}, {"member": "cell 2, site 155 (InGaZn2)", "r²SCAN": 5.62, "HSE06": 5.79, "DD-PBE0": 6.16, "HISS": 6.49, "HSE06, relaxed": 5.79}, {"member": "cell 2, site 161 (Ga2Zn)", "note": "Its defect led to a lower form of the cell.", "r²SCAN": 4.6, "HSE06": 4.58, "DD-PBE0": 4.92, "HISS": 5.01, "HSE06, relaxed": 4.62}, {"member": "cell 3, site 121 (In2Zn2)", "r²SCAN": 5.81, "HSE06": 5.96, "DD-PBE0": 6.33, "HISS": 6.69, "HSE06, relaxed": 5.99}, {"member": "cell 3, site 135 (In4)", "note": "Its defect led to a lower form of the cell.", "r²SCAN": 5.44, "HSE06": 5.54, "DD-PBE0": 5.9, "HISS": 6.2, "HSE06, relaxed": 5.56}, {"member": "cell 4, site 109 (GaZn3)", "r²SCAN": 5.4, "HSE06": 5.57, "DD-PBE0": 5.94, "HISS": 6.2, "HSE06, relaxed": 5.61}, {"member": "cell 4, site 117 (In2Zn2)", "r²SCAN": 5.58, "HSE06": 5.63, "DD-PBE0": 6.0, "HISS": 6.25, "HSE06, relaxed": 5.67}, {"member": "cell 5, site 154 (In3Zn)", "r²SCAN": 5.22, "HSE06": 5.29, "DD-PBE0": 5.66, "HISS": 5.86, "HSE06, relaxed": 5.32}, {"member": "cell 5, site 88 (InZn2)", "r²SCAN": 4.15, "HSE06": 4.3, "DD-PBE0": 4.67, "HISS": 4.93, "HSE06, relaxed": 4.34}, {"member": "cell 6, site 119 (In3Zn)", "r²SCAN": 5.04, "HSE06": 5.15, "DD-PBE0": 5.51, "HISS": 5.79, "HSE06, relaxed": 5.16}, {"member": "cell 6, site 121 (In2Ga)", "r²SCAN": 4.68, "HSE06": 4.77, "DD-PBE0": 5.13, "HISS": 5.36, "HSE06, relaxed": 4.78}, {"member": "cell 7, site 161 (In2Zn2)", "r²SCAN": 5.62, "HSE06": 5.81, "DD-PBE0": 6.17, "HISS": 6.52, "HSE06, relaxed": 5.82}, {"member": "cell 7, site 80 (GaZn2)", "r²SCAN": 4.68, "HSE06": 4.9, "DD-PBE0": 5.27, "HISS": 5.61, "HSE06, relaxed": 4.93}], "agreement": {"margin": 0.05, "all methods": {"on_each_member's_sign": {"agree": 14, "disagree": 0}, "on_each_pair's_order": {"agree": 81, "disagree": 1, "too_close_to_tell": 9}}, "HSE06 against r²SCAN": {"on_each_member's_sign": {"agree": 14, "disagree": 0}, "on_each_pair's_order": {"agree": 84, "disagree": 0, "too_close_to_tell": 7}, "mean_difference": 0.114, "mean_absolute_difference_as_percent_of_the_mean_size": 2.3, "mean_absolute_difference_in_changes_between_members_as_percent_of_their_mean_size": 13.2}, "DD-PBE0 against r²SCAN": {"on_each_member's_sign": {"agree": 14, "disagree": 0}, "on_each_pair's_order": {"agree": 84, "disagree": 0, "too_close_to_tell": 7}, "mean_difference": 0.477, "mean_absolute_difference_as_percent_of_the_mean_size": 9.3, "mean_absolute_difference_in_changes_between_members_as_percent_of_their_mean_size": 14.0}, "HISS against r²SCAN": {"on_each_member's_sign": {"agree": 14, "disagree": 0}, "on_each_pair's_order": {"agree": 81, "disagree": 1, "too_close_to_tell": 9}, "mean_difference": 0.747, "mean_absolute_difference_as_percent_of_the_mean_size": 14.6, "mean_absolute_difference_in_changes_between_members_as_percent_of_their_mean_size": 26.2}, "HSE06, relaxed against r²SCAN": {"on_each_member's_sign": {"agree": 14, "disagree": 0}, "on_each_pair's_order": {"agree": 84, "disagree": 1, "too_close_to_tell": 6}, "mean_difference": 0.135, "mean_absolute_difference_as_percent_of_the_mean_size": 2.6, "mean_absolute_difference_in_changes_between_members_as_percent_of_their_mean_size": 13.4}}}, {"quantity": "the formation energy at charge 0, in eV", "methods_and_checks": ["Plane-wave PAW DFT in our DFT code, in periodic amorphous cells of about 72 metal atoms that a learned potential quenched and r²SCAN relaxed. r²SCAN found the structures, and the hybrids are single points there. DD-PBE0 has 1/ε∞ of exact exchange, and HISS is a double range-separated hybrid. Each site is an O that was chosen at random, apart from its cell's others. \"HSE06, relaxed\" is no single point, but has each structure converged again in HSE06. At each charge DFT relaxed starting structures about the site. Where a first round of those gave a form of the wanted sort, with an even number of electrons, a learned potential proposed more. The lowest form of that sort was taken, which needn't be the lowest in the cell. Where hops were searched, it then settled, step by step, into any lower minimum that it reaches with its charge kept, either over less than 0.2 eV or, if that minimum is no hop away, by a way no higher than its lowest hop. The film wasn't annealed about it. At −1 it's the ion N³⁻ at the chosen O's site, or within 2.5 Å of it. At 0 that N has one hole, and at +1 it's bonded to a neighbouring O, wherever the two then lie. A lone N with two holes, or one that is bonded to several O, wasn't searched. A single hole counts as trapped if two atoms have at least 0.45 of its spin in r²SCAN, by Hirshfeld's moments. r²SCAN tends to spread a hole, and to distort the film too little about it. It may find none where a hybrid would, and the hybrids' single points may bind one too weakly. That, or a missed form, would make the correlation energy U too low. A formation energy has the Fermi level at the same method's conduction edge, counts N from ½N₂ and O from ½O₂ at rest, and has Kumagai and Oba's correction for a charge's images. A level (q/q′) is the Fermi level at which those charges' lowest forms tie. Unless they say otherwise, levels are counted from the same method's conduction edge in the perfect cell, with its atoms at rest, so a positive one is in the band. The valence edge is that cell's highest filled level, and a level under it means that the holes would rather be in the band. Two charges' forms may lie at different places, and what is calculated from both then includes the energy of that move. A site that has no such form, as one that traps nothing, has no value. At 30 sites of ten such defects in three compositions, r²SCAN's search was repeated with up to twice the starts and other random shakes. Of their 55 forms, 51 kept their energy within 0.05 eV. The other four differed by 0.3 to 0.5 eV (20 to 35% of r²SCAN's mean gap), two each way, so a search can miss a lower form. In cells four times as large, relaxed again in r²SCAN at the lower cutoff and with no new search, 55 formation energies moved by 0.13 eV, and 39 levels by 0.12 (root mean squares; both about 9% of that gap). Those of charged added O, of two holes and of two trapped electrons moved by up to 0.5. At the same structures, 16 r²SCAN levels differed in VASP by 0.04 eV, and 47 formation energies by 0.08 (root mean squares; 3 and 6% of that gap). From each method's conduction edge, 27 two-electron levels of added O, and of N, F or Cl in an O's place, lay on average 0.60 eV higher in r²SCAN than in the RPA with G₀W₀'s edge, and 0.42 higher in HSE06 (20 and 14% of G₀W₀'s gap). DD-PBE0's and HISS's differed from the RPA's by 2 and 4% of it (root mean squares). No energy or level of this defect in an amorphous film was compared with a measurement, so those and their trends with composition are unchecked. In crystals, the enthalpies of making Zn₃N₂, GaN and InN from their metals' oxides and N₂, with O₂ given off, were compared with measured ones, at 298 K and with r²SCAN's harmonic modes. HSE06's were 8% too low (0.39 eV for each N; a root mean square), which misses our bar of 0.2 eV, DD-PBE0's 8%, r²SCAN's 6% and HISS's 3%. HSE06's changes between metals were off by 22% of the measured changes, within our bar of 50%. In crystalline ZnO, the (0/−1) level's depth under the conduction edge was compared with a measured optical threshold. HSE06's was 45% too shallow (0.95 eV), which misses our bar of 0.3 eV, r²SCAN's 72%, DD-PBE0's 30% and HISS's 27%, though a threshold can overstate a level's depth. There HSE06 puts most of the neutral form's hole on N, as is observed. The level's change between oxides is unchecked. HSE06's gap of amorphous InGaZnO₄ is 21% under measured ones, and DD-PBE0's and HISS's are 8 to 9% over."], "members": [{"member": "cell 1, site 117 (In2Zn)", "r²SCAN": 4.59, "HSE06": 4.62, "DD-PBE0": 4.63, "HISS": 4.67, "HSE06, relaxed": 4.62}, {"member": "cell 1, site 143 (InZn2)", "r²SCAN": 4.51, "HSE06": 4.6, "DD-PBE0": 4.6, "HISS": 4.67, "HSE06, relaxed": 4.58}, {"member": "cell 2, site 155 (InGaZn2)", "r²SCAN": 4.65, "HSE06": 4.87, "DD-PBE0": 4.89, "HISS": 5.01, "HSE06, relaxed": 4.84}, {"member": "cell 2, site 161 (Ga2Zn)", "note": "Its defect led to a lower form of the cell.", "r²SCAN": 4.5, "HSE06": 4.61, "DD-PBE0": 4.62, "HISS": 4.68}, {"member": "cell 3, site 121 (In2Zn2)", "r²SCAN": 4.84, "HSE06": 5.03, "DD-PBE0": 5.05, "HISS": 5.21, "HSE06, relaxed": 4.99}, {"member": "cell 3, site 135 (In4)", "note": "Its own metals are In3. Its defect led to a lower form of the cell.", "r²SCAN": 4.71, "HSE06": 4.79, "DD-PBE0": 4.8, "HISS": 4.94}, {"member": "cell 4, site 109 (GaZn3)", "r²SCAN": 4.62, "HSE06": 4.83, "DD-PBE0": 4.84, "HISS": 4.98, "HSE06, relaxed": 4.84}, {"member": "cell 4, site 117 (In2Zn2)", "r²SCAN": 4.72, "HSE06": 4.87, "DD-PBE0": 4.88, "HISS": 5.0, "HSE06, relaxed": 4.86}, {"member": "cell 5, site 154 (In3Zn)", "note": "Its own metals are In3.", "r²SCAN": 4.75, "HSE06": 4.79, "DD-PBE0": 4.8, "HISS": 4.88, "HSE06, relaxed": 4.79}, {"member": "cell 5, site 88 (InZn2)", "r²SCAN": 4.36, "HSE06": 4.49, "DD-PBE0": 4.49, "HISS": 4.58, "HSE06, relaxed": 4.46}, {"member": "cell 6, site 119 (In3Zn)", "r²SCAN": 4.72, "HSE06": 4.81, "DD-PBE0": 4.82, "HISS": 4.93, "HSE06, relaxed": 4.8}, {"member": "cell 6, site 121 (In2Ga)", "r²SCAN": 4.42, "HSE06": 4.45, "DD-PBE0": 4.46, "HISS": 4.5, "HSE06, relaxed": 4.45}, {"member": "cell 7, site 161 (In2Zn2)", "r²SCAN": 4.77, "HSE06": 4.88, "DD-PBE0": 4.89, "HISS": 4.99, "HSE06, relaxed": 4.88}, {"member": "cell 7, site 80 (GaZn2)", "r²SCAN": 4.29, "HSE06": 4.41, "DD-PBE0": 4.41, "HISS": 4.46, "HSE06, relaxed": 4.4}], "agreement": {"margin": 0.05, "all methods": {"on_each_member's_sign": {"agree": 14, "disagree": 0}, "on_each_pair's_order": {"agree": 64, "disagree": 5, "too_close_to_tell": 22}}, "HSE06 against r²SCAN": {"on_each_member's_sign": {"agree": 14, "disagree": 0}, "on_each_pair's_order": {"agree": 65, "disagree": 3, "too_close_to_tell": 23}, "mean_difference": 0.114, "mean_absolute_difference_as_percent_of_the_mean_size": 2.5, "mean_absolute_difference_in_changes_between_members_as_percent_of_their_mean_size": 37.4}, "DD-PBE0 against r²SCAN": {"on_each_member's_sign": {"agree": 14, "disagree": 0}, "on_each_pair's_order": {"agree": 65, "disagree": 3, "too_close_to_tell": 23}, "mean_difference": 0.124, "mean_absolute_difference_as_percent_of_the_mean_size": 2.7, "mean_absolute_difference_in_changes_between_members_as_percent_of_their_mean_size": 38.4}, "HISS against r²SCAN": {"on_each_member's_sign": {"agree": 14, "disagree": 0}, "on_each_pair's_order": {"agree": 64, "disagree": 5, "too_close_to_tell": 22}, "mean_difference": 0.218, "mean_absolute_difference_as_percent_of_the_mean_size": 4.7, "mean_absolute_difference_in_changes_between_members_as_percent_of_their_mean_size": 57.9}, "HSE06, relaxed against r²SCAN": {"on_each_member's_sign": {"agree": 12, "disagree": 0}, "on_each_pair's_order": {"agree": 47, "disagree": 0, "too_close_to_tell": 19}, "mean_difference": 0.106, "mean_absolute_difference_as_percent_of_the_mean_size": 2.3, "mean_absolute_difference_in_changes_between_members_as_percent_of_their_mean_size": 35.1}}}, {"quantity": "the formation energy at charge −1, in eV", "methods_and_checks": ["Plane-wave PAW DFT in our DFT code, in periodic amorphous cells of about 72 metal atoms that a learned potential quenched and r²SCAN relaxed. r²SCAN found the structures, and the hybrids are single points there. DD-PBE0 has 1/ε∞ of exact exchange, and HISS is a double range-separated hybrid. Each site is an O that was chosen at random, apart from its cell's others. \"HSE06, relaxed\" is no single point, but has each structure converged again in HSE06. At each charge DFT relaxed starting structures about the site. Where a first round of those gave a form of the wanted sort, with an even number of electrons, a learned potential proposed more. The lowest form of that sort was taken, which needn't be the lowest in the cell. Where hops were searched, it then settled, step by step, into any lower minimum that it reaches with its charge kept, either over less than 0.2 eV or, if that minimum is no hop away, by a way no higher than its lowest hop. The film wasn't annealed about it. At −1 it's the ion N³⁻ at the chosen O's site, or within 2.5 Å of it. At 0 that N has one hole, and at +1 it's bonded to a neighbouring O, wherever the two then lie. A lone N with two holes, or one that is bonded to several O, wasn't searched. A single hole counts as trapped if two atoms have at least 0.45 of its spin in r²SCAN, by Hirshfeld's moments. r²SCAN tends to spread a hole, and to distort the film too little about it. It may find none where a hybrid would, and the hybrids' single points may bind one too weakly. That, or a missed form, would make the correlation energy U too low. A formation energy has the Fermi level at the same method's conduction edge, counts N from ½N₂ and O from ½O₂ at rest, and has Kumagai and Oba's correction for a charge's images. A level (q/q′) is the Fermi level at which those charges' lowest forms tie. Unless they say otherwise, levels are counted from the same method's conduction edge in the perfect cell, with its atoms at rest, so a positive one is in the band. The valence edge is that cell's highest filled level, and a level under it means that the holes would rather be in the band. Two charges' forms may lie at different places, and what is calculated from both then includes the energy of that move. A site that has no such form, as one that traps nothing, has no value. At 30 sites of ten such defects in three compositions, r²SCAN's search was repeated with up to twice the starts and other random shakes. Of their 55 forms, 51 kept their energy within 0.05 eV. The other four differed by 0.3 to 0.5 eV (20 to 35% of r²SCAN's mean gap), two each way, so a search can miss a lower form. In cells four times as large, relaxed again in r²SCAN at the lower cutoff and with no new search, 55 formation energies moved by 0.13 eV, and 39 levels by 0.12 (root mean squares; both about 9% of that gap). Those of charged added O, of two holes and of two trapped electrons moved by up to 0.5. At the same structures, 16 r²SCAN levels differed in VASP by 0.04 eV, and 47 formation energies by 0.08 (root mean squares; 3 and 6% of that gap). From each method's conduction edge, 27 two-electron levels of added O, and of N, F or Cl in an O's place, lay on average 0.60 eV higher in r²SCAN than in the RPA with G₀W₀'s edge, and 0.42 higher in HSE06 (20 and 14% of G₀W₀'s gap). DD-PBE0's and HISS's differed from the RPA's by 2 and 4% of it (root mean squares). No energy or level of this defect in an amorphous film was compared with a measurement, so those and their trends with composition are unchecked. In crystals, the enthalpies of making Zn₃N₂, GaN and InN from their metals' oxides and N₂, with O₂ given off, were compared with measured ones, at 298 K and with r²SCAN's harmonic modes. HSE06's were 8% too low (0.39 eV for each N; a root mean square), which misses our bar of 0.2 eV, DD-PBE0's 8%, r²SCAN's 6% and HISS's 3%. HSE06's changes between metals were off by 22% of the measured changes, within our bar of 50%. In crystalline ZnO, the (0/−1) level's depth under the conduction edge was compared with a measured optical threshold. HSE06's was 45% too shallow (0.95 eV), which misses our bar of 0.3 eV, r²SCAN's 72%, DD-PBE0's 30% and HISS's 27%, though a threshold can overstate a level's depth. There HSE06 puts most of the neutral form's hole on N, as is observed. The level's change between oxides is unchecked. HSE06's gap of amorphous InGaZnO₄ is 21% under measured ones, and DD-PBE0's and HISS's are 8 to 9% over."], "members": [{"member": "cell 1, site 117 (In2Zn)", "note": "Its own metals are In3Zn.", "r²SCAN": 4.87, "HSE06": 4.67, "DD-PBE0": 4.36, "HISS": 4.58, "HSE06, relaxed": 4.63}, {"member": "cell 1, site 143 (InZn2)", "note": "Its own metals are In2Zn2.", "r²SCAN": 4.05, "HSE06": 3.85, "DD-PBE0": 3.53, "HISS": 3.68, "HSE06, relaxed": 3.81}, {"member": "cell 2, site 155 (InGaZn2)", "r²SCAN": 3.54, "HSE06": 3.35, "DD-PBE0": 3.03, "HISS": 3.16, "HSE06, relaxed": 3.31}, {"member": "cell 2, site 161 (Ga2Zn)", "note": "Its own metals are InGa2Zn. Its defect led to a lower form of the cell.", "r²SCAN": 3.83, "HSE06": 3.59, "DD-PBE0": 3.26, "HISS": 3.39, "HSE06, relaxed": 3.56}, {"member": "cell 3, site 121 (In2Zn2)", "r²SCAN": 4.3, "HSE06": 4.06, "DD-PBE0": 3.74, "HISS": 3.86, "HSE06, relaxed": 4.02}, {"member": "cell 3, site 135 (In4)", "note": "Its defect led to a lower form of the cell.", "r²SCAN": 4.32, "HSE06": 4.03, "DD-PBE0": 3.71, "HISS": 3.88, "HSE06, relaxed": 3.98}, {"member": "cell 4, site 109 (GaZn3)", "r²SCAN": 4.27, "HSE06": 4.05, "DD-PBE0": 3.72, "HISS": 3.82, "HSE06, relaxed": 4.03}, {"member": "cell 4, site 117 (In2Zn2)", "r²SCAN": 4.26, "HSE06": 4.06, "DD-PBE0": 3.74, "HISS": 3.89, "HSE06, relaxed": 4.03}, {"member": "cell 5, site 154 (In3Zn)", "r²SCAN": 4.55, "HSE06": 4.31, "DD-PBE0": 3.99, "HISS": 4.15, "HSE06, relaxed": 4.27}, {"member": "cell 5, site 88 (InZn2)", "note": "Its own metals are InGaZn2.", "r²SCAN": 4.54, "HSE06": 4.33, "DD-PBE0": 4.01, "HISS": 4.2, "HSE06, relaxed": 4.29}, {"member": "cell 6, site 119 (In3Zn)", "r²SCAN": 4.43, "HSE06": 4.16, "DD-PBE0": 3.84, "HISS": 4.0, "HSE06, relaxed": 4.12}, {"member": "cell 6, site 121 (In2Ga)", "note": "Its own metals are In2GaZn. ", "r²SCAN": 4.34, "HSE06": 4.16, "DD-PBE0": 3.85, "HISS": 4.1, "HSE06, relaxed": 4.1}, {"member": "cell 7, site 161 (In2Zn2)", "r²SCAN": 4.42, "HSE06": 4.17, "DD-PBE0": 3.84, "HISS": 3.98, "HSE06, relaxed": 4.13}, {"member": "cell 7, site 80 (GaZn2)", "note": "Its own metals are Ga2Zn2.", "r²SCAN": 4.4, "HSE06": 4.23, "DD-PBE0": 3.91, "HISS": 4.14, "HSE06, relaxed": 4.19}], "agreement": {"margin": 0.05, "all methods": {"on_each_member's_sign": {"agree": 14, "disagree": 0}, "on_each_pair's_order": {"agree": 74, "disagree": 2, "too_close_to_tell": 15}}, "HSE06 against r²SCAN": {"on_each_member's_sign": {"agree": 14, "disagree": 0}, "on_each_pair's_order": {"agree": 77, "disagree": 0, "too_close_to_tell": 14}, "mean_difference": -0.221, "mean_absolute_difference_as_percent_of_the_mean_size": 5.2, "mean_absolute_difference_in_changes_between_members_as_percent_of_their_mean_size": 11.6}, "DD-PBE0 against r²SCAN": {"on_each_member's_sign": {"agree": 14, "disagree": 0}, "on_each_pair's_order": {"agree": 77, "disagree": 0, "too_close_to_tell": 14}, "mean_difference": -0.542, "mean_absolute_difference_as_percent_of_the_mean_size": 12.6, "mean_absolute_difference_in_changes_between_members_as_percent_of_their_mean_size": 12.7}, "HISS against r²SCAN": {"on_each_member's_sign": {"agree": 14, "disagree": 0}, "on_each_pair's_order": {"agree": 74, "disagree": 2, "too_close_to_tell": 15}, "mean_difference": -0.378, "mean_absolute_difference_as_percent_of_the_mean_size": 8.8, "mean_absolute_difference_in_changes_between_members_as_percent_of_their_mean_size": 22.9}, "HSE06, relaxed against r²SCAN": {"on_each_member's_sign": {"agree": 14, "disagree": 0}, "on_each_pair's_order": {"agree": 77, "disagree": 0, "too_close_to_tell": 14}, "mean_difference": -0.261, "mean_absolute_difference_as_percent_of_the_mean_size": 6.1, "mean_absolute_difference_in_changes_between_members_as_percent_of_their_mean_size": 11.6}}}, {"quantity": "the energy of filling the same site's vacancy from ½N₂, from charge 0 to −1, with electrons at the conduction edge, in eV", "methods_and_checks": ["Plane-wave PAW DFT in our DFT code, in periodic amorphous cells of about 72 metal atoms that a learned potential quenched and r²SCAN relaxed. r²SCAN found the structures, and the hybrids are single points there. DD-PBE0 has 1/ε∞ of exact exchange, and HISS is a double range-separated hybrid. Each site is an O that was chosen at random, apart from its cell's others. \"HSE06, relaxed\" is no single point, but has each structure converged again in HSE06. At each charge DFT relaxed starting structures about the site. Where a first round of those gave a form of the wanted sort, with an even number of electrons, a learned potential proposed more. The lowest form of that sort was taken, which needn't be the lowest in the cell. Where hops were searched, it then settled, step by step, into any lower minimum that it reaches with its charge kept, either over less than 0.2 eV or, if that minimum is no hop away, by a way no higher than its lowest hop. The film wasn't annealed about it. At −1 it's the ion N³⁻ at the chosen O's site, or within 2.5 Å of it. At 0 that N has one hole, and at +1 it's bonded to a neighbouring O, wherever the two then lie. A lone N with two holes, or one that is bonded to several O, wasn't searched. A single hole counts as trapped if two atoms have at least 0.45 of its spin in r²SCAN, by Hirshfeld's moments. r²SCAN tends to spread a hole, and to distort the film too little about it. It may find none where a hybrid would, and the hybrids' single points may bind one too weakly. That, or a missed form, would make the correlation energy U too low. A formation energy has the Fermi level at the same method's conduction edge, counts N from ½N₂ and O from ½O₂ at rest, and has Kumagai and Oba's correction for a charge's images. A level (q/q′) is the Fermi level at which those charges' lowest forms tie. Unless they say otherwise, levels are counted from the same method's conduction edge in the perfect cell, with its atoms at rest, so a positive one is in the band. The valence edge is that cell's highest filled level, and a level under it means that the holes would rather be in the band. Two charges' forms may lie at different places, and what is calculated from both then includes the energy of that move. A site that has no such form, as one that traps nothing, has no value. At 30 sites of ten such defects in three compositions, r²SCAN's search was repeated with up to twice the starts and other random shakes. Of their 55 forms, 51 kept their energy within 0.05 eV. The other four differed by 0.3 to 0.5 eV (20 to 35% of r²SCAN's mean gap), two each way, so a search can miss a lower form. In cells four times as large, relaxed again in r²SCAN at the lower cutoff and with no new search, 55 formation energies moved by 0.13 eV, and 39 levels by 0.12 (root mean squares; both about 9% of that gap). Those of charged added O, of two holes and of two trapped electrons moved by up to 0.5. At the same structures, 16 r²SCAN levels differed in VASP by 0.04 eV, and 47 formation energies by 0.08 (root mean squares; 3 and 6% of that gap). From each method's conduction edge, 27 two-electron levels of added O, and of N, F or Cl in an O's place, lay on average 0.60 eV higher in r²SCAN than in the RPA with G₀W₀'s edge, and 0.42 higher in HSE06 (20 and 14% of G₀W₀'s gap). DD-PBE0's and HISS's differed from the RPA's by 2 and 4% of it (root mean squares). No energy or level of this defect in an amorphous film was compared with a measurement, so those and their trends with composition are unchecked. In crystals, the enthalpies of making Zn₃N₂, GaN and InN from their metals' oxides and N₂, with O₂ given off, were compared with measured ones, at 298 K and with r²SCAN's harmonic modes. HSE06's were 8% too low (0.39 eV for each N; a root mean square), which misses our bar of 0.2 eV, DD-PBE0's 8%, r²SCAN's 6% and HISS's 3%. HSE06's changes between metals were off by 22% of the measured changes, within our bar of 50%. In crystalline ZnO, the (0/−1) level's depth under the conduction edge was compared with a measured optical threshold. HSE06's was 45% too shallow (0.95 eV), which misses our bar of 0.3 eV, r²SCAN's 72%, DD-PBE0's 30% and HISS's 27%, though a threshold can overstate a level's depth. There HSE06 puts most of the neutral form's hole on N, as is observed. The level's change between oxides is unchecked. HSE06's gap of amorphous InGaZnO₄ is 21% under measured ones, and DD-PBE0's and HISS's are 8 to 9% over."], "members": [{"member": "cell 1, site 117 (In2Zn)", "note": "The bare vacancy is shallow in r²SCAN.", "r²SCAN": 1.51, "HSE06": 1.5, "DD-PBE0": 1.13, "HISS": 0.86, "HSE06, relaxed": 1.46}, {"member": "cell 1, site 143 (InZn2)", "r²SCAN": 1.12, "HSE06": 1.34, "DD-PBE0": 1.0, "HISS": 0.93, "HSE06, relaxed": 1.29}, {"member": "cell 2, site 155 (InGaZn2)", "note": "The bare vacancy is shallow in r²SCAN.", "r²SCAN": 0.14, "HSE06": 0.13, "DD-PBE0": -0.25, "HISS": -0.57, "HSE06, relaxed": 0.19}, {"member": "cell 3, site 121 (In2Zn2)", "r²SCAN": 0.7, "HSE06": 0.73, "DD-PBE0": 0.38, "HISS": 0.11, "HSE06, relaxed": 0.68}, {"member": "cell 4, site 109 (GaZn3)", "r²SCAN": 0.4, "HSE06": 0.3, "DD-PBE0": -0.06, "HISS": -0.39, "HSE06, relaxed": 0.27}, {"member": "cell 4, site 117 (In2Zn2)", "r²SCAN": 0.77, "HSE06": 0.81, "DD-PBE0": 0.45, "HISS": 0.13, "HSE06, relaxed": 0.76}, {"member": "cell 5, site 154 (In3Zn)", "note": "The bare vacancy is shallow in r²SCAN.", "r²SCAN": 0.73, "HSE06": 0.68, "DD-PBE0": 0.31, "HISS": 0.0, "HSE06, relaxed": 0.65}, {"member": "cell 5, site 88 (InZn2)", "r²SCAN": 1.32, "HSE06": 1.25, "DD-PBE0": 0.91, "HISS": 0.7, "HSE06, relaxed": 1.21}, {"member": "cell 6, site 119 (In3Zn)", "note": "The bare vacancy is shallow in r²SCAN.", "r²SCAN": 1.27, "HSE06": 1.2, "DD-PBE0": 0.8, "HISS": 0.5, "HSE06, relaxed": 1.2}, {"member": "cell 7, site 161 (In2Zn2)", "r²SCAN": 0.33, "HSE06": 0.3, "DD-PBE0": -0.06, "HISS": -0.3, "HSE06, relaxed": 0.26}, {"member": "cell 7, site 80 (GaZn2)", "r²SCAN": 1.11, "HSE06": 1.02, "DD-PBE0": 0.66, "HISS": 0.39, "HSE06, relaxed": 0.99}], "agreement": {"margin": 0.05, "all methods": {"on_each_member's_sign": {"agree": 7, "disagree": 3, "too_close_to_tell": 1}, "on_each_pair's_order": {"agree": 46, "disagree": 4, "too_close_to_tell": 5}}, "HSE06 against r²SCAN": {"on_each_member's_sign": {"agree": 11, "disagree": 0}, "on_each_pair's_order": {"agree": 48, "disagree": 2, "too_close_to_tell": 5}, "mean_difference": -0.0127, "mean_absolute_difference_as_percent_of_the_mean_size": 7.7, "mean_absolute_difference_in_changes_between_members_as_percent_of_their_mean_size": 17.6}, "DD-PBE0 against r²SCAN": {"on_each_member's_sign": {"agree": 8, "disagree": 3}, "on_each_pair's_order": {"agree": 48, "disagree": 2, "too_close_to_tell": 5}, "mean_difference": -0.375, "mean_absolute_difference_as_percent_of_the_mean_size": 43.9, "mean_absolute_difference_in_changes_between_members_as_percent_of_their_mean_size": 19.1}, "HISS against r²SCAN": {"on_each_member's_sign": {"agree": 7, "disagree": 3, "too_close_to_tell": 1}, "on_each_pair's_order": {"agree": 46, "disagree": 4, "too_close_to_tell": 5}, "mean_difference": -0.64, "mean_absolute_difference_as_percent_of_the_mean_size": 74.9, "mean_absolute_difference_in_changes_between_members_as_percent_of_their_mean_size": 29.4}, "HSE06, relaxed against r²SCAN": {"on_each_member's_sign": {"agree": 11, "disagree": 0}, "on_each_pair's_order": {"agree": 48, "disagree": 2, "too_close_to_tell": 5}, "mean_difference": -0.04, "mean_absolute_difference_as_percent_of_the_mean_size": 9.4, "mean_absolute_difference_in_changes_between_members_as_percent_of_their_mean_size": 17.9}}}, {"quantity": "the energy of filling the same site's vacancy from ½N₂, from charge +2 to −1, with electrons at the conduction edge, in eV", "methods_and_checks": ["Plane-wave PAW DFT in our DFT code, in periodic amorphous cells of about 72 metal atoms that a learned potential quenched and r²SCAN relaxed. r²SCAN found the structures, and the hybrids are single points there. DD-PBE0 has 1/ε∞ of exact exchange, and HISS is a double range-separated hybrid. Each site is an O that was chosen at random, apart from its cell's others. \"HSE06, relaxed\" is no single point, but has each structure converged again in HSE06. At each charge DFT relaxed starting structures about the site. Where a first round of those gave a form of the wanted sort, with an even number of electrons, a learned potential proposed more. The lowest form of that sort was taken, which needn't be the lowest in the cell. Where hops were searched, it then settled, step by step, into any lower minimum that it reaches with its charge kept, either over less than 0.2 eV or, if that minimum is no hop away, by a way no higher than its lowest hop. The film wasn't annealed about it. At −1 it's the ion N³⁻ at the chosen O's site, or within 2.5 Å of it. At 0 that N has one hole, and at +1 it's bonded to a neighbouring O, wherever the two then lie. A lone N with two holes, or one that is bonded to several O, wasn't searched. A single hole counts as trapped if two atoms have at least 0.45 of its spin in r²SCAN, by Hirshfeld's moments. r²SCAN tends to spread a hole, and to distort the film too little about it. It may find none where a hybrid would, and the hybrids' single points may bind one too weakly. That, or a missed form, would make the correlation energy U too low. A formation energy has the Fermi level at the same method's conduction edge, counts N from ½N₂ and O from ½O₂ at rest, and has Kumagai and Oba's correction for a charge's images. A level (q/q′) is the Fermi level at which those charges' lowest forms tie. Unless they say otherwise, levels are counted from the same method's conduction edge in the perfect cell, with its atoms at rest, so a positive one is in the band. The valence edge is that cell's highest filled level, and a level under it means that the holes would rather be in the band. Two charges' forms may lie at different places, and what is calculated from both then includes the energy of that move. A site that has no such form, as one that traps nothing, has no value. At 30 sites of ten such defects in three compositions, r²SCAN's search was repeated with up to twice the starts and other random shakes. Of their 55 forms, 51 kept their energy within 0.05 eV. The other four differed by 0.3 to 0.5 eV (20 to 35% of r²SCAN's mean gap), two each way, so a search can miss a lower form. In cells four times as large, relaxed again in r²SCAN at the lower cutoff and with no new search, 55 formation energies moved by 0.13 eV, and 39 levels by 0.12 (root mean squares; both about 9% of that gap). Those of charged added O, of two holes and of two trapped electrons moved by up to 0.5. At the same structures, 16 r²SCAN levels differed in VASP by 0.04 eV, and 47 formation energies by 0.08 (root mean squares; 3 and 6% of that gap). From each method's conduction edge, 27 two-electron levels of added O, and of N, F or Cl in an O's place, lay on average 0.60 eV higher in r²SCAN than in the RPA with G₀W₀'s edge, and 0.42 higher in HSE06 (20 and 14% of G₀W₀'s gap). DD-PBE0's and HISS's differed from the RPA's by 2 and 4% of it (root mean squares). No energy or level of this defect in an amorphous film was compared with a measurement, so those and their trends with composition are unchecked. In crystals, the enthalpies of making Zn₃N₂, GaN and InN from their metals' oxides and N₂, with O₂ given off, were compared with measured ones, at 298 K and with r²SCAN's harmonic modes. HSE06's were 8% too low (0.39 eV for each N; a root mean square), which misses our bar of 0.2 eV, DD-PBE0's 8%, r²SCAN's 6% and HISS's 3%. HSE06's changes between metals were off by 22% of the measured changes, within our bar of 50%. In crystalline ZnO, the (0/−1) level's depth under the conduction edge was compared with a measured optical threshold. HSE06's was 45% too shallow (0.95 eV), which misses our bar of 0.3 eV, r²SCAN's 72%, DD-PBE0's 30% and HISS's 27%, though a threshold can overstate a level's depth. There HSE06 puts most of the neutral form's hole on N, as is observed. The level's change between oxides is unchecked. HSE06's gap of amorphous InGaZnO₄ is 21% under measured ones, and DD-PBE0's and HISS's are 8 to 9% over."], "members": [{"member": "cell 1, site 117 (In2Zn)", "r²SCAN": 2.18, "HSE06": 1.84, "DD-PBE0": 0.81, "HISS": 0.64, "HSE06, relaxed": 1.74}, {"member": "cell 1, site 143 (InZn2)", "r²SCAN": 1.59, "HSE06": 1.49, "DD-PBE0": 0.48, "HISS": 0.48, "HSE06, relaxed": 1.4}, {"member": "cell 3, site 121 (In2Zn2)", "r²SCAN": 0.02, "HSE06": -0.49, "DD-PBE0": -1.53, "HISS": -1.8, "HSE06, relaxed": -0.57}, {"member": "cell 4, site 109 (GaZn3)", "r²SCAN": 1.53, "HSE06": 1.18, "DD-PBE0": 0.15, "HISS": 0.03, "HSE06, relaxed": 1.08}, {"member": "cell 4, site 117 (In2Zn2)", "r²SCAN": 1.54, "HSE06": 1.13, "DD-PBE0": 0.09, "HISS": -0.19, "HSE06, relaxed": 0.95}, {"member": "cell 5, site 154 (In3Zn)", "r²SCAN": 1.94, "HSE06": 1.55, "DD-PBE0": 0.51, "HISS": 0.36, "HSE06, relaxed": 1.43}, {"member": "cell 5, site 88 (InZn2)", "r²SCAN": 1.32, "HSE06": 1.03, "DD-PBE0": 0.0, "HISS": 0.0, "HSE06, relaxed": 0.92}, {"member": "cell 6, site 119 (In3Zn)", "r²SCAN": 2.23, "HSE06": 1.82, "DD-PBE0": 0.79, "HISS": 0.56, "HSE06, relaxed": 1.76}, {"member": "cell 7, site 161 (In2Zn2)", "r²SCAN": 1.09, "HSE06": 0.62, "DD-PBE0": -0.42, "HISS": -0.63, "HSE06, relaxed": 0.54}, {"member": "cell 7, site 80 (GaZn2)", "r²SCAN": 1.47, "HSE06": 0.83, "DD-PBE0": -0.22, "HISS": -0.64, "HSE06, relaxed": 0.75}], "agreement": {"margin": 0.05, "all methods": {"on_each_member's_sign": {"agree": 4, "disagree": 3, "too_close_to_tell": 3}, "on_each_pair's_order": {"agree": 37, "disagree": 3, "too_close_to_tell": 5}}, "HSE06 against r²SCAN": {"on_each_member's_sign": {"agree": 9, "disagree": 0, "too_close_to_tell": 1}, "on_each_pair's_order": {"agree": 41, "disagree": 1, "too_close_to_tell": 3}, "mean_difference": -0.391, "mean_absolute_difference_as_percent_of_the_mean_size": 26.2, "mean_absolute_difference_in_changes_between_members_as_percent_of_their_mean_size": 23.4}, "DD-PBE0 against r²SCAN": {"on_each_member's_sign": {"agree": 6, "disagree": 2, "too_close_to_tell": 2}, "on_each_pair's_order": {"agree": 40, "disagree": 1, "too_close_to_tell": 4}, "mean_difference": -1.43, "mean_absolute_difference_as_percent_of_the_mean_size": 95.6, "mean_absolute_difference_in_changes_between_members_as_percent_of_their_mean_size": 25.0}, "HISS against r²SCAN": {"on_each_member's_sign": {"agree": 4, "disagree": 3, "too_close_to_tell": 3}, "on_each_pair's_order": {"agree": 37, "disagree": 3, "too_close_to_tell": 5}, "mean_difference": -1.61, "mean_absolute_difference_as_percent_of_the_mean_size": 108.0, "mean_absolute_difference_in_changes_between_members_as_percent_of_their_mean_size": 46.1}, "HSE06, relaxed against r²SCAN": {"on_each_member's_sign": {"agree": 9, "disagree": 0, "too_close_to_tell": 1}, "on_each_pair's_order": {"agree": 39, "disagree": 1, "too_close_to_tell": 5}, "mean_difference": -0.491, "mean_absolute_difference_as_percent_of_the_mean_size": 32.9, "mean_absolute_difference_in_changes_between_members_as_percent_of_their_mean_size": 23.2}}}]}